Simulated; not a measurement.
{"material": "Tl in Pd at 400 K", "family": "solutes at the grain boundaries of liners, plugs and other chip metals", "design": {"metal": "Pd", "solute": "Tl", "kelvin": 400}, "subject": "A solute's segregation to high-angle grain boundaries of a metal", "method": "The DFT code: r²SCAN with PAW at 420 eV and Gaussian smearing of 0.2 eV, extrapolated to none, with spin where the host is Co, and a starting spin on solutes that may keep one. One solute lies in a crystal of 96 to 128 atoms, or at one of three high-angle boundaries in a periodic bicrystal of 80 to 112. The learned potential PET-OMat (or PET-MAD, for Ti, and for O and F in Co, Mo and W) picks up to four sites at each, and DFT relaxes them. The boundaries' widths, the harmonic vibrations and the thermal expansion come from such a potential. White and Coghlan's isotherm combines the sites. Each energy is corrected, from DFT's stress, for the strain that the cell would release if the grain could swell or the boundary widen. The boundary's stiffness is the potential's.", "check_against_measurements": {"summary": "No usable free energy of one solute was found measured in any of these metals, so the checks are on others. On fourteen pairs in Cu, Ni, Al, Pt and Nb, the change between two solutes was 0.28 eV off, against 0.46 for predicting no change, and on ten in Fe it was 0.55 against 0.35, mostly since P and S were 1.1 and 0.7 eV too strong, with nearly every large change in the right direction. The measured values were about 0.6 of ours, so the error grows with the strength. Four pairs in hcp metals were checked, which is too few for a verdict. Ca and Y in Mg (−0.37 and −0.25 eV) were near the −0.32 and −0.27 that we derived from single boundaries' profiles (Mouhib 2024, whose own value from the peak is about −0.16, and Robson 2016). Co and Cr in Zr were too strong by 1.2 and 0.5 eV, against tracer diffusion's −0.07 and 0 (Corvalán Moya 2007), and the cause is unchecked. In an as-grown Ru film, which needn't be at equilibrium, one impurity that segregates in our calculation wasn't enriched at the boundaries (Wang and co-workers). Nothing checks the deepest site or the added volume, and the clean boundaries' energies, which the reports print, failed a check against hot metals, by threefold in W and Mo.", "properties": {"free energy of segregation to the boundaries": {"bar": "unchecked", "least_change_taken_as_resolved": "0.7 eV"}}, "failed": {"a clean boundary's energy": "an error in a change of 0.60 in the logarithm, against a bar of 0.30 and 0.50 for predicting no change"}}, "limits": "Three ordered boundaries stand for a polycrystal's. The sites fill independently, so solutes neither attract nor repel one another, beyond their own images 5 to 10 Å away. Whether the solute would dissolve or precipitate isn't tested. A site is set aside if the boundary rebuilds around it and stays so without the solute. In the small cell one grain can slide about 1 Å towards a solute. Such sites are kept, and their number is rough. A solute with no preference comes out near −0.05 eV, since the sites that are counted can make several monolayers. The boundaries in Ti, hcp Co and Au include twins or other boundaries of low energy, since some that are more general rebuild in the potential. r²SCAN in the DFT code gives hcp Co a fault of −75 mJ/m², against a measured 27 (Korner 1983), and magnetises Pd, which is held nonmagnetic here. The causes are unchecked. A solute with spin starts from one state in each cell, and no lower one is sought. In test cells of non-magnetic metals, of which only Cu's had a grain boundary, other starts lowered none by more than 0.13 eV, except Co in Au (0.7 eV). At the twist boundaries of Ti and hcp Co, the k-mesh lacks some of the cell's symmetry along its long axis, which the DFT code may warn of. The effect wasn't measured.", "values": [{"property": "volume that one dissolved atom adds", "value": 6.194, "unit": "Å³"}, {"property": "free energy of segregation to the boundaries", "value": -0.27, "unit": "eV"}, {"property": "segregation energy at the deepest site that was calculated", "value": -0.437, "unit": "eV"}], "free_energy_of_segregation_eV_by_kelvin": {"400": -0.27, "500": -0.261, "600": -0.253, "700": -0.247, "800": -0.241, "900": -0.237}, "report": "Pd is fcc here, with a = 3.908 Å and a bulk modulus of 184 GPa.\nIn the grain, Tl (in place of one Pd, 12 neighbours at 2.80 Å and the next at 3.92) changes the volume by +6.19 Å³, or +42% of one Pd atom's. The learned potential PET-OMat relaxed that cell, and r²SCAN's forces on it were too small to ask for a further step.\nThe energy to move one Tl from the grain to each site, without vibrations, so that a negative one attracts it. The learned potential PET-OMat picked and first relaxed these sites, and r²SCAN in the DFT code relaxed them further wherever its forces asked for that. A site's number names a place in that clean boundary, and is the same for every solute in this metal. Its count can take in other sites that are nearly alike.\n  Σ5(210) tilt, clean 0.96 J/m² at 0 K:\n    -0.44 eV, counted as 5.9 sites/nm² (in place of one Pd, 0.0 Å from site 4, 12 neighbours at 2.87–2.96 Å and the next at 3.88)\n    -0.28 eV, counted as 11.7 sites/nm² (in place of one Pd, 0.2 Å from site 3, 11 neighbours at 2.71–3.08 Å and the next at 3.46)\n    -0.22 eV, counted as 11.7 sites/nm² (in place of one Pd, 0.1 Å from site 2, 10 neighbours at 2.53–2.99 Å and the next at 3.78)\n  Σ9(221) tilt, clean 0.80 J/m² at 0 K:\n    -0.19 eV, counted as 8.7 sites/nm² (in place of one Pd, 0.2 Å from site 3, with like sites only 2.76 Å apart, 11 neighbours at 2.63–3.11 Å and the next at 3.67)\n    -0.18 eV, counted as 8.7 sites/nm² (in place of one Pd, 0.1 Å from site 5, with like sites only 2.76 Å apart, 11 neighbours at 2.75–2.90 Å and the next at 3.28)\n    -0.12 eV, counted as 8.7 sites/nm² (in place of one Pd, 0.1 Å from site 6, with like sites only 2.76 Å apart, 11 neighbours at 2.73–2.95 Å and the next at 3.76)\n  Σ5(100) twist, clean 0.73 J/m² at 0 K:\n    -0.33 eV, counted as 5.2 sites/nm² (in place of one Pd, 0.0 Å from site 2, 12 neighbours at 2.87–2.91 Å and the next at 3.85)\n    -0.27 eV, counted as 21.0 sites/nm² (in place of one Pd, 0.1 Å from site 1, with like sites only 2.55 Å apart, 10 neighbours at 2.60–2.92 Å and the next at 3.40)\n    -0.10 eV, counted as 21.0 sites/nm² (in place of one Pd, 0.1 Å from site 3, with like sites only 2.72 Å apart, 12 neighbours at 2.74–2.89 Å and the next at 3.83)\nTo the three boundaries together, at 400 K and a quarter of a monolayer, the free energy of segregation is -0.27 eV. It would be -0.31 without the vibrations and thermal expansion, which are the learned potential's, on the structures that it relaxed.", "cells": [{"cell": "clean grain", "k_mesh": [6, 6, 6], "energy_eV": -754458.8097940629, "stress_GPa": [[-0.1881, 0.0, 0.0], [0.0, -0.1881, -0.0], [0.0, -0.0, -0.1881]], "total_site_moment_bohr_magnetons": 0.0, "start_made_by": "the ideal lattice", "start_angstrom": {"symbols": ["Pd", "Pd", "Pd", "Pd", "Pd", "Pd", "Pd", "Pd", "Pd", "Pd", "Pd", "Pd", "Pd", "Pd", "Pd", "Pd", "Pd", "Pd", "Pd", "Pd", "Pd", "Pd", "Pd", "Pd", "Pd", "Pd", "Pd", "Pd", "Pd", "Pd", "Pd", "Pd", "Pd", "Pd", "Pd", "Pd", "Pd", "Pd", "Pd", "Pd", "Pd", "Pd", "Pd", "Pd", "Pd", "Pd", "Pd", "Pd", "Pd", "Pd", "Pd", "Pd", "Pd", "Pd", "Pd", "Pd", "Pd", "Pd", "Pd", "Pd", "Pd", "Pd", "Pd", "Pd", "Pd", "Pd", "Pd", "Pd", "Pd", "Pd", "Pd", "Pd", "Pd", "Pd", "Pd", "Pd", "Pd", "Pd", "Pd", "Pd", "Pd", "Pd", "Pd", "Pd", "Pd", "Pd", "Pd", "Pd", "Pd", "Pd", "Pd", "Pd", "Pd", "Pd", "Pd", "Pd", "Pd", "Pd", "Pd", "Pd", "Pd", "Pd", "Pd", "Pd", "Pd", "Pd", "Pd", "Pd"], "cell": [[11.7243, 0.0, 0.0], [0.0, 11.7243, 0.0], [0.0, 0.0, 11.7243]], "positions": [[0.0, 0.0, 0.0], [0.0, 1.95405, 1.95405], [1.95405, 0.0, 1.95405], [1.95405, 1.95405, 0.0], [0.0, 0.0, 3.9081], [0.0, 1.95405, 5.86215], [1.95405, 0.0, 5.86215], [1.95405, 1.95405, 3.9081], [0.0, 0.0, 7.8162], [0.0, 1.95405, 9.77025], [1.95405, 0.0, 9.77025], [1.95405, 1.95405, 7.8162], [0.0, 3.9081, 0.0], [0.0, 5.86215, 1.95405], [1.95405, 3.9081, 1.95405], [1.95405, 5.86215, 0.0], [0.0, 3.9081, 3.9081], [0.0, 5.86215, 5.86215], [1.95405, 3.9081, 5.86215], [1.95405, 5.86215, 3.9081], [0.0, 3.9081, 7.8162], [0.0, 5.86215, 9.77025], [1.95405, 3.9081, 9.77025], [1.95405, 5.86215, 7.8162], [0.0, 7.8162, 0.0], [0.0, 9.77025, 1.95405], [1.95405, 7.8162, 1.95405], [1.95405, 9.77025, 0.0], [0.0, 7.8162, 3.9081], [0.0, 9.77025, 5.86215], [1.95405, 7.8162, 5.86215], [1.95405, 9.77025, 3.9081], [0.0, 7.8162, 7.8162], [0.0, 9.77025, 9.77025], [1.95405, 7.8162, 9.77025], [1.95405, 9.77025, 7.8162], [3.9081, 0.0, 0.0], [3.9081, 1.95405, 1.95405], [5.86215, 0.0, 1.95405], [5.86215, 1.95405, 0.0], [3.9081, 0.0, 3.9081], [3.9081, 1.95405, 5.86215], [5.86215, 0.0, 5.86215], [5.86215, 1.95405, 3.9081], [3.9081, 0.0, 7.8162], [3.9081, 1.95405, 9.77025], [5.86215, 0.0, 9.77025], [5.86215, 1.95405, 7.8162], [3.9081, 3.9081, 0.0], [3.9081, 5.86215, 1.95405], [5.86215, 3.9081, 1.95405], [5.86215, 5.86215, 0.0], [3.9081, 3.9081, 3.9081], [3.9081, 5.86215, 5.86215], [5.86215, 3.9081, 5.86215], [5.86215, 5.86215, 3.9081], [3.9081, 3.9081, 7.8162], [3.9081, 5.86215, 9.77025], [5.86215, 3.9081, 9.77025], [5.86215, 5.86215, 7.8162], [3.9081, 7.8162, 0.0], [3.9081, 9.77025, 1.95405], [5.86215, 7.8162, 1.95405], [5.86215, 9.77025, 0.0], [3.9081, 7.8162, 3.9081], [3.9081, 9.77025, 5.86215], [5.86215, 7.8162, 5.86215], [5.86215, 9.77025, 3.9081], [3.9081, 7.8162, 7.8162], [3.9081, 9.77025, 9.77025], [5.86215, 7.8162, 9.77025], [5.86215, 9.77025, 7.8162], [7.8162, 0.0, 0.0], [7.8162, 1.95405, 1.95405], [9.77025, 0.0, 1.95405], [9.77025, 1.95405, 0.0], [7.8162, 0.0, 3.9081], [7.8162, 1.95405, 5.86215], [9.77025, 0.0, 5.86215], [9.77025, 1.95405, 3.9081], [7.8162, 0.0, 7.8162], [7.8162, 1.95405, 9.77025], [9.77025, 0.0, 9.77025], [9.77025, 1.95405, 7.8162], [7.8162, 3.9081, 0.0], [7.8162, 5.86215, 1.95405], [9.77025, 3.9081, 1.95405], [9.77025, 5.86215, 0.0], [7.8162, 3.9081, 3.9081], [7.8162, 5.86215, 5.86215], [9.77025, 3.9081, 5.86215], [9.77025, 5.86215, 3.9081], [7.8162, 3.9081, 7.8162], [7.8162, 5.86215, 9.77025], [9.77025, 3.9081, 9.77025], [9.77025, 5.86215, 7.8162], [7.8162, 7.8162, 0.0], [7.8162, 9.77025, 1.95405], [9.77025, 7.8162, 1.95405], [9.77025, 9.77025, 0.0], [7.8162, 7.8162, 3.9081], [7.8162, 9.77025, 5.86215], [9.77025, 7.8162, 5.86215], [9.77025, 9.77025, 3.9081], [7.8162, 7.8162, 7.8162], [7.8162, 9.77025, 9.77025], [9.77025, 7.8162, 9.77025], [9.77025, 9.77025, 7.8162]]}, "relaxed_by_dft_angstrom": {"symbols": ["Pd", "Pd", "Pd", "Pd", "Pd", "Pd", "Pd", "Pd", "Pd", "Pd", "Pd", "Pd", "Pd", "Pd", "Pd", "Pd", "Pd", "Pd", "Pd", "Pd", "Pd", "Pd", "Pd", "Pd", "Pd", "Pd", "Pd", "Pd", "Pd", "Pd", "Pd", "Pd", "Pd", "Pd", "Pd", "Pd", "Pd", "Pd", "Pd", "Pd", "Pd", "Pd", "Pd", "Pd", "Pd", "Pd", "Pd", "Pd", "Pd", "Pd", "Pd", "Pd", "Pd", "Pd", "Pd", "Pd", "Pd", "Pd", "Pd", "Pd", "Pd", "Pd", "Pd", "Pd", "Pd", "Pd", "Pd", "Pd", "Pd", "Pd", "Pd", "Pd", "Pd", "Pd", "Pd", "Pd", "Pd", "Pd", "Pd", "Pd", "Pd", "Pd", "Pd", "Pd", "Pd", "Pd", "Pd", "Pd", "Pd", "Pd", "Pd", "Pd", "Pd", "Pd", "Pd", "Pd", "Pd", "Pd", "Pd", "Pd", "Pd", "Pd", "Pd", "Pd", "Pd", "Pd", "Pd", "Pd"], "cell": [[11.7243, 0.0, 0.0], [0.0, 11.7243, 0.0], [0.0, 0.0, 11.7243]], "positions": [[0.0, 0.0, 0.0], [0.0, 1.95405, 1.95405], [1.95405, 0.0, 1.95405], [1.95405, 1.95405, 0.0], [0.0, 0.0, 3.9081], [0.0, 1.95405, 5.86215], [1.95405, 0.0, 5.86215], [1.95405, 1.95405, 3.9081], [0.0, 0.0, 7.8162], [0.0, 1.95405, 9.77025], [1.95405, 0.0, 9.77025], [1.95405, 1.95405, 7.8162], [0.0, 3.9081, 0.0], [0.0, 5.86215, 1.95405], [1.95405, 3.9081, 1.95405], [1.95405, 5.86215, 0.0], [0.0, 3.9081, 3.9081], [0.0, 5.86215, 5.86215], [1.95405, 3.9081, 5.86215], [1.95405, 5.86215, 3.9081], [0.0, 3.9081, 7.8162], [0.0, 5.86215, 9.77025], [1.95405, 3.9081, 9.77025], [1.95405, 5.86215, 7.8162], [0.0, 7.8162, 0.0], [0.0, 9.77025, 1.95405], [1.95405, 7.8162, 1.95405], [1.95405, 9.77025, 0.0], [0.0, 7.8162, 3.9081], [0.0, 9.77025, 5.86215], [1.95405, 7.8162, 5.86215], [1.95405, 9.77025, 3.9081], [0.0, 7.8162, 7.8162], [0.0, 9.77025, 9.77025], [1.95405, 7.8162, 9.77025], [1.95405, 9.77025, 7.8162], [3.9081, 0.0, 0.0], [3.9081, 1.95405, 1.95405], [5.86215, 0.0, 1.95405], [5.86215, 1.95405, 0.0], [3.9081, 0.0, 3.9081], [3.9081, 1.95405, 5.86215], [5.86215, 0.0, 5.86215], [5.86215, 1.95405, 3.9081], [3.9081, 0.0, 7.8162], [3.9081, 1.95405, 9.77025], [5.86215, 0.0, 9.77025], [5.86215, 1.95405, 7.8162], [3.9081, 3.9081, 0.0], [3.9081, 5.86215, 1.95405], [5.86215, 3.9081, 1.95405], [5.86215, 5.86215, 0.0], [3.9081, 3.9081, 3.9081], [3.9081, 5.86215, 5.86215], [5.86215, 3.9081, 5.86215], [5.86215, 5.86215, 3.9081], [3.9081, 3.9081, 7.8162], [3.9081, 5.86215, 9.77025], [5.86215, 3.9081, 9.77025], [5.86215, 5.86215, 7.8162], [3.9081, 7.8162, 0.0], [3.9081, 9.77025, 1.95405], [5.86215, 7.8162, 1.95405], [5.86215, 9.77025, 0.0], [3.9081, 7.8162, 3.9081], [3.9081, 9.77025, 5.86215], [5.86215, 7.8162, 5.86215], [5.86215, 9.77025, 3.9081], [3.9081, 7.8162, 7.8162], [3.9081, 9.77025, 9.77025], [5.86215, 7.8162, 9.77025], [5.86215, 9.77025, 7.8162], [7.8162, 0.0, 0.0], [7.8162, 1.95405, 1.95405], [9.77025, 0.0, 1.95405], [9.77025, 1.95405, 0.0], [7.8162, 0.0, 3.9081], [7.8162, 1.95405, 5.86215], [9.77025, 0.0, 5.86215], [9.77025, 1.95405, 3.9081], [7.8162, 0.0, 7.8162], [7.8162, 1.95405, 9.77025], [9.77025, 0.0, 9.77025], [9.77025, 1.95405, 7.8162], [7.8162, 3.9081, 0.0], [7.8162, 5.86215, 1.95405], [9.77025, 3.9081, 1.95405], [9.77025, 5.86215, 0.0], [7.8162, 3.9081, 3.9081], [7.8162, 5.86215, 5.86215], [9.77025, 3.9081, 5.86215], [9.77025, 5.86215, 3.9081], [7.8162, 3.9081, 7.8162], [7.8162, 5.86215, 9.77025], [9.77025, 3.9081, 9.77025], [9.77025, 5.86215, 7.8162], [7.8162, 7.8162, 0.0], [7.8162, 9.77025, 1.95405], [9.77025, 7.8162, 1.95405], [9.77025, 9.77025, 0.0], [7.8162, 7.8162, 3.9081], [7.8162, 9.77025, 5.86215], [9.77025, 7.8162, 5.86215], [9.77025, 9.77025, 3.9081], [7.8162, 7.8162, 7.8162], [7.8162, 9.77025, 9.77025], [9.77025, 7.8162, 9.77025], [9.77025, 9.77025, 7.8162]]}}, {"cell": "grain with one Tl", "site": "in place of one Pd, 12 neighbours at 2.80 Å and the next at 3.92", "energy_from_the_grain_eV": 0.0, "k_mesh": [6, 6, 6], "energy_eV": -758932.5787949187, "stress_GPa": [[-0.8972, -0.0, -0.0], [-0.0, -0.8972, 0.0], [-0.0, 0.0, -0.8972]], "total_site_moment_bohr_magnetons": 0.0, "start_made_by": "relaxation in the learned potential PET-OMat", "start_angstrom": {"symbols": ["Tl", "Pd", "Pd", "Pd", "Pd", "Pd", "Pd", "Pd", "Pd", "Pd", "Pd", "Pd", "Pd", "Pd", "Pd", "Pd", "Pd", "Pd", "Pd", "Pd", "Pd", "Pd", "Pd", "Pd", "Pd", "Pd", "Pd", "Pd", "Pd", "Pd", "Pd", "Pd", "Pd", "Pd", "Pd", "Pd", "Pd", "Pd", "Pd", "Pd", "Pd", "Pd", "Pd", "Pd", "Pd", "Pd", "Pd", "Pd", "Pd", "Pd", "Pd", "Pd", "Pd", "Pd", "Pd", "Pd", "Pd", "Pd", "Pd", "Pd", "Pd", "Pd", "Pd", "Pd", "Pd", "Pd", "Pd", "Pd", "Pd", "Pd", "Pd", "Pd", "Pd", "Pd", "Pd", "Pd", "Pd", "Pd", "Pd", "Pd", "Pd", "Pd", "Pd", "Pd", "Pd", "Pd", "Pd", "Pd", "Pd", "Pd", "Pd", "Pd", "Pd", "Pd", "Pd", "Pd", "Pd", "Pd", "Pd", "Pd", "Pd", "Pd", "Pd", "Pd", "Pd", "Pd", "Pd", "Pd"], "cell": [[11.7243, 0.0, 0.0], [0.0, 11.7243, 0.0], [0.0, 0.0, 11.7243]], "positions": [[0.001141, 0.002503, 0.005775], [0.001141, 1.984701, 1.987973], [1.983339, 0.002503, 1.987973], [1.983339, 1.984701, 0.005775], [0.001141, 0.002503, 3.924621], [0.001141, 1.961166, 5.867925], [1.959804, 0.002503, 5.867925], [1.960184, 1.961546, 3.922028], [0.001141, 0.002503, 7.811229], [0.001141, 1.984701, 9.747878], [1.983339, 0.002503, 9.747878], [1.960184, 1.961546, 7.813822], [0.001141, 3.921349, 0.005775], [0.001141, 5.864653, 1.964438], [1.960184, 3.918756, 1.964818], [1.959804, 5.864653, 0.005775], [0.001141, 3.923513, 3.926785], [0.001141, 5.864653, 5.867925], [1.959593, 3.914201, 5.867925], [1.959593, 5.864653, 3.917473], [0.001141, 3.923513, 7.809065], [0.001141, 5.864653, 9.771412], [1.960184, 3.918756, 9.771033], [1.959593, 5.864653, 7.818377], [0.001141, 7.807957, 0.005775], [0.001141, 9.744605, 1.987973], [1.960184, 7.81055, 1.964818], [1.983339, 9.744605, 0.005775], [0.001141, 7.805793, 3.926785], [0.001141, 9.76814, 5.867925], [1.959593, 7.815105, 5.867925], [1.960184, 9.767761, 3.922028], [0.001141, 7.805793, 7.809065], [0.001141, 9.744605, 9.747878], [1.960184, 7.81055, 9.771033], [1.960184, 9.767761, 7.813822], [3.919988, 0.002503, 0.005775], [3.917394, 1.961546, 1.964818], [5.863291, 0.002503, 1.964438], [5.863291, 1.961166, 0.005775], [3.922152, 0.002503, 3.926785], [3.912839, 1.960955, 5.867925], [5.863291, 0.002503, 5.867925], [5.863291, 1.960955, 3.917473], [3.922152, 0.002503, 7.809065], [3.917394, 1.961546, 9.771033], [5.863291, 0.002503, 9.771412], [5.863291, 1.960955, 7.818377], [3.922152, 3.923513, 0.005775], [3.912839, 5.864653, 1.964227], [5.863291, 3.914201, 1.964227], [5.863291, 5.864653, 0.005775], [3.911139, 3.912501, 3.915773], [3.912159, 5.864653, 5.867925], [5.863291, 3.91352, 5.867925], [5.863291, 5.864653, 3.916792], [3.911139, 3.912501, 7.820077], [3.912839, 5.864653, 9.771623], [5.863291, 3.914201, 9.771623], [5.863291, 5.864653, 7.819058], [3.922152, 7.805793, 0.005775], [3.917394, 9.767761, 1.964818], [5.863291, 7.815105, 1.964227], [5.863291, 9.76814, 0.005775], [3.911139, 7.816805, 3.915773], [3.912839, 9.768351, 5.867925], [5.863291, 7.815786, 5.867925], [5.863291, 9.768351, 3.917473], [3.911139, 7.816805, 7.820077], [3.917394, 9.767761, 9.771033], [5.863291, 7.815105, 9.771623], [5.863291, 9.768351, 7.818377], [7.806595, 0.002503, 0.005775], [7.809188, 1.961546, 1.964818], [9.743244, 0.002503, 1.987973], [9.743244, 1.984701, 0.005775], [7.804431, 0.002503, 3.926785], [7.813743, 1.960955, 5.867925], [9.766779, 0.002503, 5.867925], [9.766399, 1.961546, 3.922028], [7.804431, 0.002503, 7.809065], [7.809188, 1.961546, 9.771033], [9.743244, 0.002503, 9.747878], [9.766399, 1.961546, 7.813822], [7.804431, 3.923513, 0.005775], [7.813743, 5.864653, 1.964227], [9.766399, 3.918756, 1.964818], [9.766779, 5.864653, 0.005775], [7.815443, 3.912501, 3.915773], [7.814424, 5.864653, 5.867925], [9.76699, 3.914201, 5.867925], [9.76699, 5.864653, 3.917473], [7.815443, 3.912501, 7.820077], [7.813743, 5.864653, 9.771623], [9.766399, 3.918756, 9.771033], [9.76699, 5.864653, 7.818377], [7.804431, 7.805793, 0.005775], [7.809188, 9.767761, 1.964818], [9.766399, 7.81055, 1.964818], [9.743244, 9.744605, 0.005775], [7.815443, 7.816805, 3.915773], [7.813743, 9.768351, 5.867925], [9.76699, 7.815105, 5.867925], [9.766399, 9.767761, 3.922028], [7.815443, 7.816805, 7.820077], [7.809188, 9.767761, 9.771033], [9.766399, 7.81055, 9.771033], [9.766399, 9.767761, 7.813822]]}, "relaxed_by_dft_angstrom": {"symbols": ["Tl", "Pd", "Pd", "Pd", "Pd", "Pd", "Pd", "Pd", "Pd", "Pd", "Pd", "Pd", "Pd", "Pd", "Pd", "Pd", "Pd", "Pd", "Pd", "Pd", "Pd", "Pd", "Pd", "Pd", "Pd", "Pd", "Pd", "Pd", "Pd", "Pd", "Pd", "Pd", "Pd", "Pd", "Pd", "Pd", "Pd", "Pd", "Pd", "Pd", "Pd", "Pd", "Pd", "Pd", "Pd", "Pd", "Pd", "Pd", "Pd", "Pd", "Pd", "Pd", "Pd", "Pd", "Pd", "Pd", "Pd", "Pd", "Pd", "Pd", "Pd", "Pd", "Pd", "Pd", "Pd", "Pd", "Pd", "Pd", "Pd", "Pd", "Pd", "Pd", "Pd", "Pd", "Pd", "Pd", "Pd", "Pd", "Pd", "Pd", "Pd", "Pd", "Pd", "Pd", "Pd", "Pd", "Pd", "Pd", "Pd", "Pd", "Pd", "Pd", "Pd", "Pd", "Pd", "Pd", "Pd", "Pd", "Pd", "Pd", "Pd", "Pd", "Pd", "Pd", "Pd", "Pd", "Pd", "Pd"], "cell": [[11.7243, 0.0, 0.0], [0.0, 11.7243, 0.0], [0.0, 0.0, 11.7243]], "positions": [[0.001141, 0.002503, 0.005775], [0.001141, 1.984701, 1.987973], [1.983339, 0.002503, 1.987973], [1.983339, 1.984701, 0.005775], [0.001141, 0.002503, 3.924621], [0.001141, 1.961166, 5.867925], [1.959804, 0.002503, 5.867925], [1.960184, 1.961546, 3.922028], [0.001141, 0.002503, 7.811229], [0.001141, 1.984701, 9.747877], [1.983339, 0.002503, 9.747877], [1.960184, 1.961546, 7.813822], [0.001141, 3.921349, 0.005775], [0.001141, 5.864653, 1.964438], [1.960184, 3.918756, 1.964818], [1.959804, 5.864653, 0.005775], [0.001141, 3.923513, 3.926785], [0.001141, 5.864653, 5.867925], [1.959593, 3.914201, 5.867925], [1.959593, 5.864653, 3.917473], [0.001141, 3.923513, 7.809065], [0.001141, 5.864653, 9.771412], [1.960184, 3.918756, 9.771033], [1.959593, 5.864653, 7.818377], [0.001141, 7.807957, 0.005775], [0.001141, 9.744605, 1.987973], [1.960184, 7.81055, 1.964818], [1.983339, 9.744605, 0.005775], [0.001141, 7.805793, 3.926785], [0.001141, 9.76814, 5.867925], [1.959593, 7.815105, 5.867925], [1.960184, 9.767761, 3.922028], [0.001141, 7.805793, 7.809065], [0.001141, 9.744605, 9.747877], [1.960184, 7.81055, 9.771033], [1.960184, 9.767761, 7.813822], [3.919987, 0.002503, 0.005775], [3.917394, 1.961546, 1.964818], [5.863291, 0.002503, 1.964438], [5.863291, 1.961166, 0.005775], [3.922151, 0.002503, 3.926785], [3.912839, 1.960955, 5.867925], [5.863291, 0.002503, 5.867925], [5.863291, 1.960955, 3.917473], [3.922151, 0.002503, 7.809065], [3.917394, 1.961546, 9.771033], [5.863291, 0.002503, 9.771412], [5.863291, 1.960955, 7.818377], [3.922151, 3.923513, 0.005775], [3.912839, 5.864653, 1.964227], [5.863291, 3.914201, 1.964227], [5.863291, 5.864653, 0.005775], [3.911139, 3.912501, 3.915773], [3.912158, 5.864653, 5.867925], [5.863291, 3.91352, 5.867925], [5.863291, 5.864653, 3.916792], [3.911139, 3.912501, 7.820077], [3.912839, 5.864653, 9.771623], [5.863291, 3.914201, 9.771623], [5.863291, 5.864653, 7.819058], [3.922151, 7.805793, 0.005775], [3.917394, 9.767761, 1.964818], [5.863291, 7.815105, 1.964227], [5.863291, 9.76814, 0.005775], [3.911139, 7.816805, 3.915773], [3.912839, 9.768351, 5.867925], [5.863291, 7.815786, 5.867925], [5.863291, 9.768351, 3.917473], [3.911139, 7.816805, 7.820077], [3.917394, 9.767761, 9.771033], [5.863291, 7.815105, 9.771623], [5.863291, 9.768351, 7.818377], [7.806595, 0.002503, 0.005775], [7.809188, 1.961546, 1.964818], [9.743244, 0.002503, 1.987973], [9.743244, 1.984701, 0.005775], [7.804431, 0.002503, 3.926785], [7.813743, 1.960955, 5.867925], [9.766778, 0.002503, 5.867925], [9.766399, 1.961546, 3.922028], [7.804431, 0.002503, 7.809065], [7.809188, 1.961546, 9.771033], [9.743244, 0.002503, 9.747877], [9.766399, 1.961546, 7.813822], [7.804431, 3.923513, 0.005775], [7.813743, 5.864653, 1.964227], [9.766399, 3.918756, 1.964818], [9.766778, 5.864653, 0.005775], [7.815443, 3.912501, 3.915773], [7.814424, 5.864653, 5.867925], [9.766989, 3.914201, 5.867925], [9.766989, 5.864653, 3.917473], [7.815443, 3.912501, 7.820077], [7.813743, 5.864653, 9.771623], [9.766399, 3.918756, 9.771033], [9.766989, 5.864653, 7.818377], [7.804431, 7.805793, 0.005775], [7.809188, 9.767761, 1.964818], [9.766399, 7.81055, 1.964818], [9.743244, 9.744605, 0.005775], [7.815443, 7.816805, 3.915773], [7.813743, 9.768351, 5.867925], [9.766989, 7.815105, 5.867925], [9.766399, 9.767761, 3.922028], [7.815443, 7.816805, 7.820077], [7.809188, 9.767761, 9.771033], [9.766399, 7.81055, 9.771033], [9.766399, 9.767761, 7.813822]]}}, {"cell": "clean Σ5(210) tilt boundary", "k_mesh": [4, 4, 2], "energy_eV": -614736.0621304845, "stress_GPa": [[2.4553, -0.009, 0.0613], [-0.009, 2.2455, 0.0176], [0.0613, 0.0176, -0.5007]], "total_site_moment_bohr_magnetons": 0.0, "start_made_by": "relaxation in the learned potential PET-OMat", "start_angstrom": {"symbols": ["Pd", "Pd", "Pd", "Pd", "Pd", "Pd", "Pd", "Pd", "Pd", "Pd", "Pd", "Pd", "Pd", "Pd", "Pd", "Pd", "Pd", "Pd", "Pd", "Pd", "Pd", "Pd", "Pd", "Pd", "Pd", "Pd", "Pd", "Pd", "Pd", "Pd", "Pd", "Pd", "Pd", "Pd", "Pd", "Pd", "Pd", "Pd", "Pd", "Pd", "Pd", "Pd", "Pd", "Pd", "Pd", "Pd", "Pd", "Pd", "Pd", "Pd", "Pd", "Pd", "Pd", "Pd", "Pd", "Pd", "Pd", "Pd", "Pd", "Pd", "Pd", "Pd", "Pd", "Pd", "Pd", "Pd", "Pd", "Pd", "Pd", "Pd", "Pd", "Pd", "Pd", "Pd", "Pd", "Pd", "Pd", "Pd", "Pd", "Pd", "Pd", "Pd", "Pd", "Pd", "Pd", "Pd", "Pd", "Pd"], "cell": [[7.8162, 0.0, 0.0], [0.0, 8.738777, 0.0], [-1.921483, 1.092347, 19.982565]], "positions": [[0.003328, 1.117722, 15.437052], [1.962753, 2.862383, 16.657819], [0.008077, 4.580934, 17.268816], [0.009167, 1.916829, 18.228467], [1.964155, 3.718393, 19.146506], [5.872721, 1.090583, 19.993841], [1.932519, 1.739813, 0.858611], [3.887507, 3.541377, 1.77665], [3.888597, 0.877273, 2.736301], [1.933921, 2.595823, 3.347298], [1.939297, 8.709873, 4.568064], [1.952086, 2.765202, 14.203869], [3.906492, 4.481781, 13.620165], [-0.002989, 1.815455, 12.638717], [1.949822, 3.610019, 11.7161], [1.949211, 0.979267, 10.899016], [-0.005713, 2.729103, 10.002558], [1.947464, 4.47894, 9.1061], [1.946852, 1.848188, 8.289016], [3.899663, 3.642751, 7.3664], [-0.009818, 0.976425, 6.384951], [1.944588, 2.693004, 5.801248], [1.957378, 5.48711, 15.437052], [3.916803, 7.231772, 16.657819], [1.962127, 8.950322, 17.268816], [1.963217, 6.286218, 18.228467], [3.918205, 8.087782, 19.146506], [0.010571, 5.459971, 19.993841], [3.886569, 6.109202, 0.858611], [5.841557, 7.910766, 1.77665], [5.842647, 5.246661, 2.736301], [3.887971, 6.965212, 3.347298], [3.893347, 4.340485, 4.568064], [3.906136, 7.134591, 14.203869], [5.860542, 8.85117, 13.620165], [1.951061, 6.184844, 12.638717], [3.903872, 7.979407, 11.7161], [3.903261, 5.348656, 10.899016], [1.948337, 7.098492, 10.002558], [3.901514, 8.848328, 9.1061], [3.900902, 6.217576, 8.289016], [5.853713, 8.01214, 7.3664], [1.944232, 5.345814, 6.384951], [3.898638, 7.062393, 5.801248], [3.911428, 1.117722, 15.437052], [5.870853, 2.862383, 16.657819], [3.916177, 4.580934, 17.268816], [3.917267, 1.916829, 18.228467], [5.872255, 3.718393, 19.146506], [1.964621, 1.090583, 19.993841], [5.840619, 1.739813, 0.858611], [-0.020593, 3.541377, 1.77665], [-0.019503, 0.877273, 2.736301], [5.842021, 2.595823, 3.347298], [5.847397, 8.709873, 4.568064], [5.860186, 2.765202, 14.203869], [-0.001608, 4.481781, 13.620165], [3.905111, 1.815455, 12.638717], [5.857922, 3.610019, 11.7161], [5.857311, 0.979267, 10.899016], [3.902387, 2.729103, 10.002558], [5.855564, 4.47894, 9.1061], [5.854952, 1.848188, 8.289016], [-0.008437, 3.642751, 7.3664], [3.898282, 0.976425, 6.384951], [5.852688, 2.693004, 5.801248], [5.865478, 5.48711, 15.437052], [0.008703, 7.231772, 16.657819], [5.870227, 8.950322, 17.268816], [5.871317, 6.286218, 18.228467], [0.010105, 8.087782, 19.146506], [3.918671, 5.459971, 19.993841], [-0.021531, 6.109202, 0.858611], [1.933457, 7.910766, 1.77665], [1.934547, 5.246661, 2.736301], [-0.020129, 6.965212, 3.347298], [-0.014753, 4.340485, 4.568064], [-0.001964, 7.134591, 14.203869], [1.952442, 8.85117, 13.620165], [5.859161, 6.184844, 12.638717], [-0.004228, 7.979407, 11.7161], [-0.004839, 5.348656, 10.899016], [5.856437, 7.098492, 10.002558], [-0.006586, 8.848328, 9.1061], [-0.007198, 6.217576, 8.289016], [1.945613, 8.01214, 7.3664], [5.852332, 5.345814, 6.384951], [-0.009462, 7.062393, 5.801248]]}, "relaxed_by_dft_angstrom": {"symbols": ["Pd", "Pd", "Pd", "Pd", "Pd", "Pd", "Pd", "Pd", "Pd", "Pd", "Pd", "Pd", "Pd", "Pd", "Pd", "Pd", "Pd", "Pd", "Pd", "Pd", "Pd", "Pd", "Pd", "Pd", "Pd", "Pd", "Pd", "Pd", "Pd", "Pd", "Pd", "Pd", "Pd", "Pd", "Pd", "Pd", "Pd", "Pd", "Pd", "Pd", "Pd", "Pd", "Pd", "Pd", "Pd", "Pd", "Pd", "Pd", "Pd", "Pd", "Pd", "Pd", "Pd", "Pd", "Pd", "Pd", "Pd", "Pd", "Pd", "Pd", "Pd", "Pd", "Pd", "Pd", "Pd", "Pd", "Pd", "Pd", "Pd", "Pd", "Pd", "Pd", "Pd", "Pd", "Pd", "Pd", "Pd", "Pd", "Pd", "Pd", "Pd", "Pd", "Pd", "Pd", "Pd", "Pd", "Pd", "Pd"], "cell": [[7.8162, 0.0, 0.0], [0.0, 8.738777, 0.0], [-1.921483, 1.092347, 19.982565]], "positions": [[0.003328, 1.117722, 15.437052], [1.962753, 2.862383, 16.657819], [0.008077, 4.580934, 17.268816], [0.009167, 1.916829, 18.228467], [1.964155, 3.718393, 19.146506], [5.872721, 1.090583, 19.993841], [1.932519, 1.739813, 0.858611], [3.887507, 3.541377, 1.77665], [3.888597, 0.877273, 2.736301], [1.933921, 2.595823, 3.347298], [1.939297, 8.709873, 4.568064], [1.952086, 2.765202, 14.203869], [3.906492, 4.481781, 13.620165], [-0.002989, 1.815455, 12.638717], [1.949822, 3.610019, 11.7161], [1.949211, 0.979267, 10.899016], [-0.005713, 2.729103, 10.002558], [1.947464, 4.47894, 9.1061], [1.946852, 1.848188, 8.289016], [3.899663, 3.642751, 7.3664], [-0.009818, 0.976425, 6.384951], [1.944588, 2.693004, 5.801248], [1.957378, 5.48711, 15.437052], [3.916803, 7.231772, 16.657819], [1.962127, 8.950322, 17.268816], [1.963217, 6.286218, 18.228467], [3.918205, 8.087782, 19.146506], [0.010571, 5.459971, 19.993841], [3.886569, 6.109202, 0.858611], [5.841557, 7.910766, 1.77665], [5.842647, 5.246661, 2.736301], [3.887971, 6.965212, 3.347298], [3.893347, 4.340485, 4.568064], [3.906136, 7.134591, 14.203869], [5.860542, 8.85117, 13.620165], [1.951061, 6.184844, 12.638717], [3.903872, 7.979407, 11.7161], [3.903261, 5.348656, 10.899016], [1.948337, 7.098492, 10.002558], [3.901514, 8.848328, 9.1061], [3.900902, 6.217576, 8.289016], [5.853713, 8.01214, 7.3664], [1.944232, 5.345814, 6.384951], [3.898638, 7.062393, 5.801248], [3.911428, 1.117722, 15.437052], [5.870853, 2.862383, 16.657819], [3.916177, 4.580934, 17.268816], [3.917267, 1.916829, 18.228467], [5.872255, 3.718393, 19.146506], [1.964621, 1.090583, 19.993841], [5.840619, 1.739813, 0.858611], [-0.020593, 3.541377, 1.77665], [-0.019503, 0.877273, 2.736301], [5.842021, 2.595823, 3.347298], [5.847397, 8.709873, 4.568064], [5.860186, 2.765202, 14.203869], [-0.001608, 4.481781, 13.620165], [3.905111, 1.815455, 12.638717], [5.857922, 3.610019, 11.7161], [5.857311, 0.979267, 10.899016], [3.902387, 2.729103, 10.002558], [5.855564, 4.47894, 9.1061], [5.854952, 1.848188, 8.289016], [-0.008437, 3.642751, 7.3664], [3.898282, 0.976425, 6.384951], [5.852688, 2.693004, 5.801248], [5.865478, 5.48711, 15.437052], [0.008703, 7.231772, 16.657819], [5.870227, 8.950322, 17.268816], [5.871317, 6.286218, 18.228467], [0.010105, 8.087782, 19.146506], [3.918671, 5.459971, 19.993841], [-0.021531, 6.109202, 0.858611], [1.933457, 7.910766, 1.77665], [1.934547, 5.246661, 2.736301], [-0.020129, 6.965212, 3.347298], [-0.014753, 4.340485, 4.568064], [-0.001964, 7.134591, 14.203869], [1.952442, 8.85117, 13.620165], [5.859161, 6.184844, 12.638717], [-0.004228, 7.979407, 11.7161], [-0.004839, 5.348656, 10.899016], [5.856437, 7.098492, 10.002558], [-0.006586, 8.848328, 9.1061], [-0.007198, 6.217576, 8.289016], [1.945613, 8.01214, 7.3664], [5.852332, 5.345814, 6.384951], [-0.009462, 7.062393, 5.801248]]}}, {"cell": "Σ5(210) tilt boundary with one Tl", "site": "in place of one Pd, 0.0 Å from site 4, 12 neighbours at 2.87–2.96 Å and the next at 3.88", "energy_from_the_grain_eV": -0.437, "k_mesh": [4, 4, 2], "energy_eV": -619210.2692340426, "stress_GPa": [[1.6836, -0.0054, 0.0523], [-0.0054, 1.5162, -0.0064], [0.0523, -0.0064, -1.241]], "total_site_moment_bohr_magnetons": 0.0, "start_made_by": "relaxation in the learned potential PET-OMat", "start_angstrom": {"symbols": ["Pd", "Pd", "Pd", "Pd", "Pd", "Pd", "Pd", "Pd", "Pd", "Pd", "Pd", "Pd", "Pd", "Pd", "Pd", "Pd", "Pd", "Pd", "Pd", "Pd", "Pd", "Pd", "Pd", "Pd", "Pd", "Pd", "Pd", "Pd", "Pd", "Pd", "Pd", "Pd", "Pd", "Pd", "Pd", "Pd", "Pd", "Pd", "Pd", "Pd", "Pd", "Pd", "Pd", "Pd", "Pd", "Pd", "Pd", "Pd", "Pd", "Pd", "Pd", "Pd", "Pd", "Pd", "Pd", "Pd", "Pd", "Pd", "Pd", "Pd", "Pd", "Pd", "Pd", "Pd", "Pd", "Pd", "Tl", "Pd", "Pd", "Pd", "Pd", "Pd", "Pd", "Pd", "Pd", "Pd", "Pd", "Pd", "Pd", "Pd", "Pd", "Pd", "Pd", "Pd", "Pd", "Pd", "Pd", "Pd"], "cell": [[7.8162, 0.0, 0.0], [0.0, 8.738777, 0.0], [-1.921483, 1.092347, 19.982565]], "positions": [[0.005496, 1.102155, 15.443388], [1.962248, 2.828291, 16.670568], [0.019049, 4.537144, 17.326731], [0.009508, 1.876474, 18.254324], [1.964164, 3.671857, 19.182374], [5.873173, 1.050413, 20.011425], [1.928774, 1.702386, 0.882778], [3.887587, 3.507693, 1.802166], [3.889283, 0.848826, 2.750188], [1.933293, 2.565427, 3.363746], [1.938768, 8.712719, 4.573845], [1.950887, 2.798975, 14.210461], [3.893601, 4.506708, 13.566343], [-0.003003, 1.845859, 12.629334], [1.950254, 3.631817, 11.697757], [1.949553, 1.011123, 10.882864], [-0.008834, 2.760502, 9.994562], [1.948068, 4.5132, 9.095107], [1.946856, 1.884382, 8.287275], [3.899172, 3.682866, 7.367226], [-0.011111, 1.020355, 6.374302], [1.943961, 2.73462, 5.809935], [1.957223, 5.478059, 15.441418], [3.874341, 7.206688, 16.682129], [1.962691, 8.941934, 17.303929], [1.962803, 6.244396, 18.271052], [3.916241, 8.050497, 19.17424], [0.010333, 5.423541, 20.030096], [3.887388, 6.073917, 0.885087], [5.843132, 7.877376, 1.79753], [5.842261, 5.218899, 2.760094], [3.887036, 6.939027, 3.361639], [3.892751, 4.342659, 4.578161], [3.863771, 7.180635, 14.193326], [5.860711, 8.863404, 13.608278], [1.951286, 6.214776, 12.609366], [3.901907, 8.011955, 11.700217], [3.903978, 5.380258, 10.874742], [1.948994, 7.134091, 9.98821], [3.902743, 8.884594, 9.094538], [3.900334, 6.254915, 8.280369], [5.853239, 8.054884, 7.360988], [1.943453, 5.388725, 6.37477], [3.897056, 7.105847, 5.806042], [3.908957, 1.10234, 15.442615], [5.869349, 2.789601, 16.685221], [3.904538, 4.536778, 17.328175], [3.916194, 1.876676, 18.255483], [5.872924, 3.680732, 19.175218], [1.965281, 1.053364, 20.023362], [5.845576, 1.702604, 0.883474], [-0.020272, 3.511019, 1.80212], [-0.019793, 0.84749, 2.749851], [5.842968, 2.566698, 3.364391], [5.847389, 8.712324, 4.572941], [5.859264, 2.761992, 14.197447], [0.010092, 4.506997, 13.565704], [3.905166, 1.84574, 12.629479], [5.858244, 3.640559, 11.704893], [5.857926, 1.007971, 10.892388], [3.906665, 2.759936, 9.994546], [5.855655, 4.515632, 9.094753], [5.855703, 1.883365, 8.287527], [-0.008477, 3.6829, 7.366832], [3.898522, 1.020005, 6.374775], [5.850964, 2.736651, 5.810449], [5.864973, 5.445915, 15.441112], [0.05013, 7.208589, 16.682885], [5.86909, 8.892782, 17.283247], [5.871169, 6.26617, 18.266163], [0.012675, 8.050689, 19.174629], [3.920095, 5.423193, 20.03081], [-0.021236, 6.076656, 0.887424], [1.932044, 7.877726, 1.796966], [1.935105, 5.217715, 2.759104], [-0.019009, 6.937115, 3.364433], [-0.014296, 4.341697, 4.577487], [0.039905, 7.180264, 14.193641], [1.952314, 8.91375, 13.590585], [5.858802, 6.236394, 12.613562], [-0.001516, 8.011823, 11.70066], [-0.004938, 5.38066, 10.874678], [5.856799, 7.135572, 9.985475], [-0.00717, 8.884317, 9.094649], [-0.006223, 6.254695, 8.280799], [1.945354, 8.05538, 7.362804], [5.851631, 5.38957, 6.376206], [-0.01064, 7.105908, 5.807574]]}, "relaxed_by_dft_angstrom": {"symbols": ["Pd", "Pd", "Pd", "Pd", "Pd", "Pd", "Pd", "Pd", "Pd", "Pd", "Pd", "Pd", "Pd", "Pd", "Pd", "Pd", "Pd", "Pd", "Pd", "Pd", "Pd", "Pd", "Pd", "Pd", "Pd", "Pd", "Pd", "Pd", "Pd", "Pd", "Pd", "Pd", "Pd", "Pd", "Pd", "Pd", "Pd", "Pd", "Pd", "Pd", "Pd", "Pd", "Pd", "Pd", "Pd", "Pd", "Pd", "Pd", "Pd", "Pd", "Pd", "Pd", "Pd", "Pd", "Pd", "Pd", "Pd", "Pd", "Pd", "Pd", "Pd", "Pd", "Pd", "Pd", "Pd", "Pd", "Tl", "Pd", "Pd", "Pd", "Pd", "Pd", "Pd", "Pd", "Pd", "Pd", "Pd", "Pd", "Pd", "Pd", "Pd", "Pd", "Pd", "Pd", "Pd", "Pd", "Pd", "Pd"], "cell": [[7.8162, 0.0, 0.0], [0.0, 8.738777, 0.0], [-1.921483, 1.092347, 19.982565]], "positions": [[0.004935, 1.103221, 15.443514], [1.962794, 2.827773, 16.670999], [0.021037, 4.538827, 17.32627], [0.008782, 1.879527, 18.25522], [1.964237, 3.672451, 19.183809], [5.87271, 1.050537, 20.014712], [1.927985, 1.700961, 0.883167], [3.887739, 3.50621, 1.803122], [3.889403, 0.84519, 2.75954], [1.932278, 2.561259, 3.362915], [1.940353, 8.710617, 4.571897], [1.950462, 2.791488, 14.20632], [3.889432, 4.503703, 13.571851], [-0.004292, 1.841968, 12.627628], [1.949232, 3.62614, 11.692104], [1.948693, 1.003195, 10.885205], [-0.009172, 2.760439, 9.993742], [1.947523, 4.522363, 9.091234], [1.9475, 1.893885, 8.28898], [3.901282, 3.691145, 7.368185], [-0.008257, 1.022631, 6.363019], [1.945339, 2.741842, 5.813584], [1.956137, 5.466911, 15.441314], [3.878777, 7.207979, 16.679391], [1.961882, 8.940073, 17.299763], [1.963326, 6.245877, 18.267569], [3.916848, 8.051801, 19.170942], [0.010948, 5.423098, 20.030053], [3.886883, 6.072458, 0.882202], [5.842528, 7.876056, 1.797345], [5.842447, 5.215012, 2.7665], [3.888243, 6.935176, 3.361034], [3.893667, 4.340004, 4.575229], [3.865631, 7.176875, 14.190182], [5.859472, 8.864861, 13.610622], [1.950146, 6.210599, 12.610491], [3.902571, 8.006551, 11.699429], [3.903651, 5.373064, 10.878667], [1.948135, 7.133605, 9.993177], [3.902265, 8.894374, 9.092386], [3.901117, 6.264537, 8.285752], [5.854103, 8.06066, 7.367482], [1.944939, 5.393109, 6.366229], [3.898988, 7.108875, 5.811655], [3.907945, 1.103473, 15.443649], [5.871268, 2.796239, 16.681267], [3.90329, 4.538549, 17.32609], [3.917536, 1.879467, 18.255093], [5.872232, 3.681536, 19.175432], [1.964717, 1.05302, 20.024488], [5.845176, 1.700902, 0.882955], [-0.020331, 3.510172, 1.802193], [-0.01931, 0.843309, 2.758591], [5.843837, 2.561525, 3.362586], [5.848216, 8.708877, 4.573116], [5.858812, 2.764422, 14.194694], [0.012998, 4.503359, 13.570831], [3.904641, 1.842281, 12.627827], [5.857197, 3.634228, 11.699991], [5.856965, 1.002389, 10.893363], [3.905449, 2.760599, 9.994058], [5.85553, 4.525049, 9.090515], [5.855033, 1.892112, 8.288916], [-0.009274, 3.690843, 7.368273], [3.898074, 1.022533, 6.362407], [5.853507, 2.739451, 5.812951], [5.864908, 5.447974, 15.439828], [0.046467, 7.208031, 16.680035], [5.870095, 8.898589, 17.286676], [5.871336, 6.26302, 18.261509], [0.011592, 8.051974, 19.171302], [3.918601, 5.423131, 20.030125], [-0.021485, 6.074875, 0.883463], [1.933088, 7.876061, 1.79728], [1.935994, 5.215257, 2.765414], [-0.019894, 6.932871, 3.361794], [-0.013274, 4.341563, 4.577083], [0.035862, 7.176713, 14.190613], [1.951439, 8.907037, 13.599607], [5.858, 6.226002, 12.619982], [-0.004273, 8.006269, 11.699546], [-0.00616, 5.372867, 10.878798], [5.856344, 7.135065, 9.992567], [-0.007052, 8.89441, 9.092399], [-0.006589, 6.264473, 8.285706], [1.946243, 8.061948, 7.36814], [5.853026, 5.393045, 6.361955], [-0.008162, 7.110387, 5.811921]]}}, {"cell": "Σ5(210) tilt boundary with one Tl", "site": "in place of one Pd, 0.2 Å from site 3, 11 neighbours at 2.71–3.08 Å and the next at 3.46", "energy_from_the_grain_eV": -0.284, "k_mesh": [4, 4, 2], "energy_eV": -619210.1216021633, "stress_GPa": [[1.616, -0.0049, 0.0543], [-0.0049, 1.4149, -0.0458], [0.0543, -0.0458, -1.0588]], "total_site_moment_bohr_magnetons": 0.0, "start_made_by": "relaxation in the learned potential PET-OMat", "start_angstrom": {"symbols": ["Pd", "Pd", "Pd", "Pd", "Pd", "Pd", "Pd", "Pd", "Pd", "Pd", "Pd", "Pd", "Tl", "Pd", "Pd", "Pd", "Pd", "Pd", "Pd", "Pd", "Pd", "Pd", "Pd", "Pd", "Pd", "Pd", "Pd", "Pd", "Pd", "Pd", "Pd", "Pd", "Pd", "Pd", "Pd", "Pd", "Pd", "Pd", "Pd", "Pd", "Pd", "Pd", "Pd", "Pd", "Pd", "Pd", "Pd", "Pd", "Pd", "Pd", "Pd", "Pd", "Pd", "Pd", "Pd", "Pd", "Pd", "Pd", "Pd", "Pd", "Pd", "Pd", "Pd", "Pd", "Pd", "Pd", "Pd", "Pd", "Pd", "Pd", "Pd", "Pd", "Pd", "Pd", "Pd", "Pd", "Pd", "Pd", "Pd", "Pd", "Pd", "Pd", "Pd", "Pd", "Pd", "Pd", "Pd", "Pd"], "cell": [[7.8162, 0.0, 0.0], [0.0, 8.738777, 0.0], [-1.921483, 1.092347, 19.982565]], "positions": [[0.002436, 1.064631, 15.45857], [1.962649, 2.913644, 16.672592], [0.008879, 4.624992, 17.32089], [0.010429, 1.959149, 18.23725], [1.968349, 3.768401, 19.164802], [5.874073, 1.142572, 20.005588], [1.934079, 1.789596, 0.863942], [3.890178, 3.595621, 1.786405], [3.889376, 0.930632, 2.746571], [1.935873, 2.646682, 3.344435], [1.938589, 8.721466, 4.570351], [1.86991, 2.672423, 14.215715], [3.907187, 4.432679, 13.850481], [-0.004656, 1.763506, 12.580268], [1.939868, 3.565857, 11.713845], [1.956861, 0.934936, 10.866839], [-0.006706, 2.684627, 9.975007], [1.950859, 4.43292, 9.103966], [1.949757, 1.80965, 8.271926], [3.898416, 3.605509, 7.359355], [-0.01071, 0.94457, 6.378713], [1.942814, 2.663902, 5.794808], [1.889475, 5.540229, 15.485962], [3.917081, 7.272175, 16.672716], [1.974664, 8.999223, 17.295119], [1.964702, 6.338457, 18.252323], [3.919734, 8.139191, 19.164476], [0.012314, 5.513308, 20.017671], [3.889358, 6.162682, 0.873144], [5.843576, 7.964515, 1.78739], [5.843598, 5.301505, 2.754847], [3.888815, 7.020164, 3.352245], [3.892907, 4.351384, 4.572005], [3.902909, 7.177618, 14.210809], [5.87192, 8.813586, 13.583], [1.947284, 6.161818, 12.632147], [3.903016, 7.935603, 11.694101], [3.902596, 5.294342, 10.903118], [1.950945, 7.049433, 9.991121], [3.900826, 8.805246, 9.085675], [3.899919, 6.175885, 8.282335], [5.852536, 7.975334, 7.358231], [1.943501, 5.312326, 6.39005], [3.897786, 7.025848, 5.801738], [3.909904, 1.140219, 15.439512], [5.873166, 2.913519, 16.674026], [3.917318, 4.630857, 17.288794], [3.918151, 1.970133, 18.240269], [5.871468, 3.768632, 19.165013], [1.966853, 1.142604, 20.006647], [5.842627, 1.788878, 0.867831], [-0.020301, 3.595582, 1.786965], [-0.017801, 0.93085, 2.746532], [5.843169, 2.646076, 3.34706], [5.848333, 8.719949, 4.569879], [5.939516, 2.670372, 14.217605], [-0.003887, 4.461745, 13.623616], [3.904393, 1.77012, 12.639816], [5.865691, 3.566433, 11.715015], [5.847984, 0.934807, 10.867974], [3.901827, 2.6858, 9.99718], [5.850668, 4.433415, 9.103815], [5.850408, 1.809778, 8.272981], [-0.009406, 3.607281, 7.358504], [3.896946, 0.943527, 6.374974], [5.85123, 2.662965, 5.796558], [5.931069, 5.542977, 15.487873], [0.009118, 7.287362, 16.679496], [5.858554, 8.998709, 17.294512], [5.871273, 6.339126, 18.253347], [0.011584, 8.13858, 19.165212], [3.920459, 5.512526, 20.013291], [-0.020903, 6.162689, 0.873982], [1.934092, 7.965106, 1.785698], [1.936141, 5.30158, 2.753535], [-0.01811, 7.01883, 3.354685], [-0.014487, 4.352023, 4.571924], [-0.002067, 7.123796, 14.205162], [1.937724, 8.81519, 13.578925], [5.860681, 6.163736, 12.632825], [-0.005146, 7.936814, 11.688291], [-0.005909, 5.300913, 10.894751], [5.852701, 7.049621, 9.990987], [-0.007541, 8.805748, 9.08733], [-0.007821, 6.173041, 8.290117], [1.944694, 7.974833, 7.35819], [5.851241, 5.31155, 6.389928], [-0.011243, 7.026724, 5.806356]]}, "relaxed_by_dft_angstrom": {"symbols": ["Pd", "Pd", "Pd", "Pd", "Pd", "Pd", "Pd", "Pd", "Pd", "Pd", "Pd", "Pd", "Tl", "Pd", "Pd", "Pd", "Pd", "Pd", "Pd", "Pd", "Pd", "Pd", "Pd", "Pd", "Pd", "Pd", "Pd", "Pd", "Pd", "Pd", "Pd", "Pd", "Pd", "Pd", "Pd", "Pd", "Pd", "Pd", "Pd", "Pd", "Pd", "Pd", "Pd", "Pd", "Pd", "Pd", "Pd", "Pd", "Pd", "Pd", "Pd", "Pd", "Pd", "Pd", "Pd", "Pd", "Pd", "Pd", "Pd", "Pd", "Pd", "Pd", "Pd", "Pd", "Pd", "Pd", "Pd", "Pd", "Pd", "Pd", "Pd", "Pd", "Pd", "Pd", "Pd", "Pd", "Pd", "Pd", "Pd", "Pd", "Pd", "Pd", "Pd", "Pd", "Pd", "Pd", "Pd", "Pd"], "cell": [[7.8162, 0.0, 0.0], [0.0, 8.738777, 0.0], [-1.921483, 1.092347, 19.982565]], "positions": [[0.001656, 1.066892, 15.458709], [1.96895, 2.919855, 16.665664], [0.008635, 4.624061, 17.312962], [0.010425, 1.960188, 18.231554], [1.96239, 3.766988, 19.164353], [5.872266, 1.143328, 20.003851], [1.933102, 1.78796, 0.864325], [3.888316, 3.597658, 1.78737], [3.889579, 0.93139, 2.753151], [1.934835, 2.646019, 3.344351], [1.938457, 8.717363, 4.569484], [1.874039, 2.662952, 14.206415], [3.905995, 4.426773, 13.863439], [-0.004563, 1.7676, 12.574021], [1.941752, 3.563966, 11.707172], [1.957566, 0.931109, 10.869612], [-0.006579, 2.687188, 9.972272], [1.950983, 4.4423, 9.097281], [1.950124, 1.816715, 8.274304], [3.899698, 3.609555, 7.359273], [-0.009617, 0.943619, 6.368151], [1.944809, 2.66282, 5.799821], [1.900343, 5.542851, 15.491], [3.917256, 7.267078, 16.678897], [1.976548, 9.000865, 17.288066], [1.959184, 6.339284, 18.255485], [3.918549, 8.137781, 19.163199], [0.011211, 5.514588, 20.018616], [3.888505, 6.16384, 0.873951], [5.843642, 7.967802, 1.784782], [5.843151, 5.30319, 2.762618], [3.88917, 7.021912, 3.350813], [3.894033, 4.350171, 4.570435], [3.904571, 7.174091, 14.211358], [5.877898, 8.807823, 13.582614], [1.95122, 6.151063, 12.6364], [3.902557, 7.931976, 11.695988], [3.902299, 5.286522, 10.90466], [1.951773, 7.049124, 9.999334], [3.90107, 8.813339, 9.083463], [3.900909, 6.180581, 8.285642], [5.852057, 7.979134, 7.363188], [1.944975, 5.313039, 6.37772], [3.898904, 7.026871, 5.805464], [3.910019, 1.126749, 15.436213], [5.867615, 2.91869, 16.666845], [3.918083, 4.63497, 17.314734], [3.917636, 1.970673, 18.236281], [5.875773, 3.767231, 19.164415], [1.966509, 1.143227, 20.00468], [5.84165, 1.791066, 0.864986], [-0.019709, 3.59804, 1.787846], [-0.018756, 0.931471, 2.753079], [5.842594, 2.646958, 3.34515], [5.84981, 8.717233, 4.569003], [5.934455, 2.663046, 14.207572], [-0.003397, 4.454002, 13.621271], [3.903696, 1.770788, 12.633171], [5.863411, 3.56365, 11.707765], [5.846766, 0.930982, 10.86953], [3.901689, 2.68693, 9.995496], [5.850909, 4.441985, 9.097416], [5.851033, 1.81635, 8.27426], [-0.008516, 3.613638, 7.357283], [3.89854, 0.943606, 6.3621], [5.853611, 2.662961, 5.800287], [5.921171, 5.541672, 15.492107], [0.008671, 7.295142, 16.681886], [5.855371, 9.000775, 17.288513], [5.876532, 6.339871, 18.25651], [0.010742, 8.142317, 19.166399], [3.919642, 5.512782, 20.017731], [-0.021947, 6.164125, 0.874943], [1.933255, 7.966222, 1.785019], [1.935799, 5.302667, 2.762202], [-0.019671, 7.019936, 3.355541], [-0.013936, 4.352289, 4.571547], [-0.003426, 7.107104, 14.20472], [1.931692, 8.807771, 13.582666], [5.856021, 6.151139, 12.636715], [-0.005481, 7.934428, 11.688875], [-0.006099, 5.296431, 10.897916], [5.851362, 7.049122, 9.999416], [-0.007164, 8.813031, 9.085825], [-0.007575, 6.1817, 8.295466], [1.947405, 7.979234, 7.363589], [5.852306, 5.313611, 6.377653], [-0.008399, 7.028013, 5.813671]]}}, {"cell": "Σ5(210) tilt boundary with one Tl", "site": "in place of one Pd, 0.1 Å from site 2, 10 neighbours at 2.53–2.99 Å and the next at 3.78", "energy_from_the_grain_eV": -0.224, "k_mesh": [4, 4, 2], "energy_eV": -619210.0565599501, "stress_GPa": [[1.5988, -0.0049, 0.0542], [-0.0049, 1.3673, -0.024], [0.0542, -0.024, -1.255]], "total_site_moment_bohr_magnetons": 0.0, "start_made_by": "relaxation in the learned potential PET-OMat", "start_angstrom": {"symbols": ["Pd", "Pd", "Pd", "Pd", "Pd", "Pd", "Pd", "Pd", "Pd", "Pd", "Pd", "Pd", "Pd", "Pd", "Pd", "Pd", "Pd", "Pd", "Pd", "Pd", "Pd", "Pd", "Pd", "Pd", "Pd", "Pd", "Pd", "Pd", "Pd", "Pd", "Pd", "Pd", "Pd", "Pd", "Pd", "Pd", "Pd", "Pd", "Pd", "Pd", "Pd", "Pd", "Pd", "Pd", "Pd", "Pd", "Pd", "Pd", "Pd", "Pd", "Pd", "Pd", "Pd", "Pd", "Pd", "Pd", "Pd", "Pd", "Pd", "Pd", "Pd", "Pd", "Pd", "Pd", "Pd", "Pd", "Pd", "Tl", "Pd", "Pd", "Pd", "Pd", "Pd", "Pd", "Pd", "Pd", "Pd", "Pd", "Pd", "Pd", "Pd", "Pd", "Pd", "Pd", "Pd", "Pd", "Pd", "Pd"], "cell": [[7.8162, 0.0, 0.0], [0.0, 8.738777, 0.0], [-1.921483, 1.092347, 19.982565]], "positions": [[0.00128, 1.229186, 15.46171], [1.977389, 2.956497, 16.66631], [0.007147, 4.6505, 17.291538], [0.008943, 2.015209, 18.253331], [1.958085, 3.809746, 19.17389], [5.872658, 1.178731, 20.029581], [1.932911, 1.820863, 0.885055], [3.883271, 3.625375, 1.804553], [3.889685, 0.959607, 2.771402], [1.934403, 2.675266, 3.364256], [1.939926, 8.722774, 4.581333], [1.975146, 2.689485, 14.209795], [3.905662, 4.406234, 13.598389], [-0.003229, 1.733522, 12.64462], [1.950555, 3.524276, 11.713191], [1.952082, 0.904059, 10.893966], [-0.00527, 2.652788, 10.006326], [1.944217, 4.408903, 9.107642], [1.948106, 1.786011, 8.29059], [3.900184, 3.582924, 7.373819], [-0.009613, 0.925471, 6.388978], [1.944952, 2.643628, 5.813198], [1.978924, 5.456861, 15.409991], [3.916155, 7.306356, 16.640507], [2.008509, 9.078685, 17.325362], [1.977986, 6.370088, 18.247698], [3.918995, 8.173442, 19.160271], [0.010789, 5.543227, 20.02174], [3.889024, 6.187946, 0.873492], [5.842631, 7.991977, 1.792112], [5.842985, 5.326634, 2.767608], [3.890977, 7.042995, 3.352799], [3.892544, 4.355271, 4.588189], [3.905194, 7.069462, 14.189248], [5.869569, 8.774249, 13.624795], [1.977201, 6.10205, 12.596773], [3.903234, 7.906414, 11.699055], [3.903061, 5.265726, 10.869646], [1.951178, 7.030144, 9.980799], [3.901426, 8.782431, 9.096212], [3.901213, 6.15412, 8.279314], [5.852045, 7.957084, 7.357688], [1.943731, 5.293209, 6.399832], [3.898813, 7.009203, 5.80208], [3.911925, 1.123347, 15.448733], [5.85566, 2.955791, 16.665658], [3.916127, 4.676053, 17.299957], [3.917489, 2.051114, 18.280225], [5.879101, 3.81007, 19.173277], [1.966436, 1.178519, 20.029801], [5.841718, 1.826421, 0.891929], [-0.015728, 3.624794, 1.804749], [-0.020118, 0.959341, 2.7728], [5.842127, 2.678304, 3.364852], [5.846729, 8.723466, 4.579652], [5.83632, 2.69067, 14.209086], [-0.001916, 4.369894, 13.607337], [3.904465, 1.726823, 12.635962], [5.856978, 3.523722, 11.712725], [5.854017, 0.904307, 10.893966], [3.902078, 2.651743, 10.002688], [5.859032, 4.408975, 9.108069], [5.853556, 1.785862, 8.291379], [-0.00868, 3.582486, 7.373601], [3.898193, 0.92537, 6.390349], [5.85258, 2.64239, 5.813527], [5.840486, 5.45833, 15.40984], [0.010974, 7.358535, 16.589892], [5.824757, 9.07726, 17.325165], [5.856987, 6.370913, 18.246533], [0.010219, 8.183567, 19.180858], [3.919594, 5.535704, 20.036196], [-0.022653, 6.187856, 0.874479], [1.933318, 7.996555, 1.804912], [1.934804, 5.330364, 2.767946], [-0.022483, 7.042126, 3.355624], [-0.014209, 4.354993, 4.58852], [-0.005319, 6.993713, 14.079605], [1.940822, 8.773503, 13.625645], [5.830764, 6.101444, 12.595856], [-0.004664, 7.921712, 11.660061], [-0.005223, 5.274476, 10.895745], [5.853377, 7.03102, 9.980882], [-0.006411, 8.78747, 9.083472], [-0.007471, 6.155346, 8.286578], [1.947668, 7.957063, 7.3579], [5.853303, 5.292767, 6.398871], [-0.009038, 7.010082, 5.805878]]}, "relaxed_by_dft_angstrom": {"symbols": ["Pd", "Pd", "Pd", "Pd", "Pd", "Pd", "Pd", "Pd", "Pd", "Pd", "Pd", "Pd", "Pd", "Pd", "Pd", "Pd", "Pd", "Pd", "Pd", "Pd", "Pd", "Pd", "Pd", "Pd", "Pd", "Pd", "Pd", "Pd", "Pd", "Pd", "Pd", "Pd", "Pd", "Pd", "Pd", "Pd", "Pd", "Pd", "Pd", "Pd", "Pd", "Pd", "Pd", "Pd", "Pd", "Pd", "Pd", "Pd", "Pd", "Pd", "Pd", "Pd", "Pd", "Pd", "Pd", "Pd", "Pd", "Pd", "Pd", "Pd", "Pd", "Pd", "Pd", "Pd", "Pd", "Pd", "Pd", "Tl", "Pd", "Pd", "Pd", "Pd", "Pd", "Pd", "Pd", "Pd", "Pd", "Pd", "Pd", "Pd", "Pd", "Pd", "Pd", "Pd", "Pd", "Pd", "Pd", "Pd"], "cell": [[7.8162, 0.0, 0.0], [0.0, 8.738777, 0.0], [-1.921483, 1.092347, 19.982565]], "positions": [[0.002401, 1.204652, 15.462023], [1.978959, 2.948671, 16.668225], [0.007808, 4.645683, 17.289181], [0.008712, 2.016517, 18.250003], [1.956727, 3.812719, 19.170221], [5.87109, 1.182556, 20.027625], [1.932447, 1.823167, 0.88189], [3.88078, 3.628606, 1.802292], [3.888248, 0.960673, 2.779819], [1.934437, 2.676365, 3.361087], [1.940271, 8.717534, 4.581605], [1.972896, 2.689353, 14.20754], [3.906035, 4.407761, 13.601662], [-0.003494, 1.725289, 12.647823], [1.946561, 3.51812, 11.709656], [1.951763, 0.897319, 10.893673], [-0.00587, 2.652452, 10.006202], [1.944658, 4.417456, 9.105769], [1.948427, 1.792549, 8.291298], [3.900017, 3.5877, 7.373181], [-0.010163, 0.925259, 6.375556], [1.945043, 2.640933, 5.815009], [1.978472, 5.456034, 15.415026], [3.91641, 7.300028, 16.636498], [2.006268, 9.07055, 17.324992], [1.983105, 6.370148, 18.249457], [3.918494, 8.172905, 19.15685], [0.010507, 5.546343, 20.016185], [3.886033, 6.192744, 0.871503], [5.842552, 7.996008, 1.78867], [5.843087, 5.327521, 2.776583], [3.8914, 7.04452, 3.35024], [3.893092, 4.354671, 4.587811], [3.905225, 7.066639, 14.184031], [5.860367, 8.777174, 13.624618], [1.9714, 6.097579, 12.602775], [3.902986, 7.898419, 11.692651], [3.90251, 5.258255, 10.874263], [1.951035, 7.030731, 9.982454], [3.90152, 8.790911, 9.089948], [3.900654, 6.160566, 8.283104], [5.852508, 7.960986, 7.357354], [1.944141, 5.292161, 6.390056], [3.89986, 7.00723, 5.80573], [3.909858, 1.114546, 15.44679], [5.854524, 2.949576, 16.668148], [3.915709, 4.669737, 17.308228], [3.917697, 2.047017, 18.282426], [5.879674, 3.81316, 19.170282], [1.966523, 1.182608, 20.028298], [5.841026, 1.830713, 0.891566], [-0.01301, 3.628524, 1.802526], [-0.018213, 0.960538, 2.780763], [5.842259, 2.676787, 3.3611], [5.847758, 8.72251, 4.576922], [5.837935, 2.688433, 14.207777], [-0.002913, 4.378419, 13.616882], [3.904168, 1.729913, 12.629836], [5.859949, 3.518384, 11.70972], [5.85367, 0.897378, 10.894152], [3.902069, 2.653373, 10.000848], [5.858317, 4.417653, 9.105732], [5.853873, 1.79253, 8.29201], [-0.00767, 3.587151, 7.375657], [3.899828, 0.92564, 6.376299], [5.854581, 2.643803, 5.815539], [5.841764, 5.456726, 15.414659], [0.01004, 7.346212, 16.607272], [5.825713, 9.07022, 17.322458], [5.851492, 6.370508, 18.248359], [0.009836, 8.186527, 19.178457], [3.919062, 5.537385, 20.044733], [-0.020687, 6.192637, 0.8723], [1.933142, 8.000466, 1.802524], [1.93504, 5.332186, 2.775985], [-0.022726, 7.043936, 3.353064], [-0.012881, 4.354161, 4.587503], [-0.003734, 7.021157, 14.09885], [1.950078, 8.776806, 13.624737], [5.837045, 6.098345, 12.601626], [-0.005215, 7.91596, 11.658171], [-0.005129, 5.268542, 10.89779], [5.85305, 7.030772, 9.981919], [-0.006681, 8.794894, 9.078766], [-0.006696, 6.162287, 8.289545], [1.947726, 7.961238, 7.357711], [5.853709, 5.292653, 6.390008], [-0.008577, 7.007424, 5.809389]]}}, {"cell": "clean Σ9(221) tilt boundary", "k_mesh": [4, 4, 2], "energy_eV": -670623.1949823946, "stress_GPa": [[1.4037, -0.0, 0.0], [-0.0, 0.1951, 0.0384], [0.0, 0.0384, -0.5038]], "total_site_moment_bohr_magnetons": 0.0, "start_made_by": "relaxation in the learned potential PET-OMat", "start_angstrom": {"symbols": ["Pd", "Pd", "Pd", "Pd", "Pd", "Pd", "Pd", "Pd", "Pd", "Pd", "Pd", "Pd", "Pd", "Pd", "Pd", "Pd", "Pd", "Pd", "Pd", "Pd", "Pd", "Pd", "Pd", "Pd", "Pd", "Pd", "Pd", "Pd", "Pd", "Pd", "Pd", "Pd", "Pd", "Pd", "Pd", "Pd", "Pd", "Pd", "Pd", "Pd", "Pd", "Pd", "Pd", "Pd", "Pd", "Pd", "Pd", "Pd", "Pd", "Pd", "Pd", "Pd", "Pd", "Pd", "Pd", "Pd", "Pd", "Pd", "Pd", "Pd", "Pd", "Pd", "Pd", "Pd", "Pd", "Pd", "Pd", "Pd", "Pd", "Pd", "Pd", "Pd", "Pd", "Pd", "Pd", "Pd", "Pd", "Pd", "Pd", "Pd", "Pd", "Pd", "Pd", "Pd", "Pd", "Pd", "Pd", "Pd", "Pd", "Pd", "Pd", "Pd", "Pd", "Pd", "Pd", "Pd"], "cell": [[8.290332, -0.0, -0.0], [0.0, 8.290332, -0.0], [-0.0, -0.829033, 21.45435]], "positions": [[0.69527, 4.89909, 16.166344], [2.076992, 0.810396, 17.327598], [0.69527, 3.049759, 17.936848], [2.076992, 5.432188, 18.452861], [0.69527, -0.615009, 19.150473], [2.076992, 1.679706, 19.903802], [0.69527, 4.024888, 20.475578], [2.076992, 6.334565, 21.094363], [0.69527, 1.134048, 0.386601], [2.076992, 3.443725, 1.005386], [0.69527, 5.788907, 1.577162], [2.076992, 8.083622, 2.330491], [0.69527, 2.036425, 3.028103], [2.076992, 4.418855, 3.544117], [0.69527, 6.658217, 4.153366], [2.076992, 2.569524, 5.31462], [2.076992, 7.167087, 15.620691], [0.69527, 1.235042, 15.027738], [2.076992, 3.478372, 14.340976], [0.69527, 5.801239, 13.632337], [2.076992, -0.168265, 13.031997], [0.69527, 2.124905, 12.386437], [2.076992, 4.421318, 11.703993], [0.69527, 6.730437, 11.05559], [2.076992, 0.738176, 10.425375], [0.69527, 3.047296, 9.776971], [2.076992, 5.343708, 9.094527], [0.69527, 7.636878, 8.448967], [2.076992, 1.667375, 7.848627], [0.69527, 3.990242, 7.139988], [2.076992, 6.233572, 6.453226], [0.69527, 0.301526, 5.860273], [3.458714, 4.89909, 16.166344], [4.840436, 0.810396, 17.327598], [3.458714, 3.049759, 17.936848], [4.840436, 5.432188, 18.452861], [3.458714, -0.615009, 19.150473], [4.840436, 1.679706, 19.903802], [3.458714, 4.024888, 20.475578], [4.840436, 6.334565, 21.094363], [3.458714, 1.134048, 0.386601], [4.840436, 3.443725, 1.005386], [3.458714, 5.788907, 1.577162], [4.840436, 8.083622, 2.330491], [3.458714, 2.036425, 3.028103], [4.840436, 4.418855, 3.544117], [3.458714, 6.658217, 4.153366], [4.840436, 2.569524, 5.31462], [4.840436, 7.167087, 15.620691], [3.458714, 1.235042, 15.027738], [4.840436, 3.478372, 14.340976], [3.458714, 5.801239, 13.632337], [4.840436, -0.168265, 13.031997], [3.458714, 2.124905, 12.386437], [4.840436, 4.421318, 11.703993], [3.458714, 6.730437, 11.05559], [4.840436, 0.738176, 10.425375], [3.458714, 3.047296, 9.776971], [4.840436, 5.343708, 9.094527], [3.458714, 7.636878, 8.448967], [4.840436, 1.667375, 7.848627], [3.458714, 3.990242, 7.139988], [4.840436, 6.233572, 6.453226], [3.458714, 0.301526, 5.860273], [6.222158, 4.89909, 16.166344], [7.60388, 0.810396, 17.327598], [6.222158, 3.049759, 17.936848], [7.60388, 5.432188, 18.452861], [6.222158, -0.615009, 19.150473], [7.60388, 1.679706, 19.903802], [6.222158, 4.024888, 20.475578], [7.60388, 6.334565, 21.094363], [6.222158, 1.134048, 0.386601], [7.60388, 3.443725, 1.005386], [6.222158, 5.788907, 1.577162], [7.60388, 8.083622, 2.330491], [6.222158, 2.036425, 3.028103], [7.60388, 4.418855, 3.544117], [6.222158, 6.658217, 4.153366], [7.60388, 2.569524, 5.31462], [7.60388, 7.167087, 15.620691], [6.222158, 1.235042, 15.027738], [7.60388, 3.478372, 14.340976], [6.222158, 5.801239, 13.632337], [7.60388, -0.168265, 13.031997], [6.222158, 2.124905, 12.386437], [7.60388, 4.421318, 11.703993], [6.222158, 6.730437, 11.05559], [7.60388, 0.738176, 10.425375], [6.222158, 3.047296, 9.776971], [7.60388, 5.343708, 9.094527], [6.222158, 7.636878, 8.448967], [7.60388, 1.667375, 7.848627], [6.222158, 3.990242, 7.139988], [7.60388, 6.233572, 6.453226], [6.222158, 0.301526, 5.860273]]}, "relaxed_by_dft_angstrom": {"symbols": ["Pd", "Pd", "Pd", "Pd", "Pd", "Pd", "Pd", "Pd", "Pd", "Pd", "Pd", "Pd", "Pd", "Pd", "Pd", "Pd", "Pd", "Pd", "Pd", "Pd", "Pd", "Pd", "Pd", "Pd", "Pd", "Pd", "Pd", "Pd", "Pd", "Pd", "Pd", "Pd", "Pd", "Pd", "Pd", "Pd", "Pd", "Pd", "Pd", "Pd", "Pd", "Pd", "Pd", "Pd", "Pd", "Pd", "Pd", "Pd", "Pd", "Pd", "Pd", "Pd", "Pd", "Pd", "Pd", "Pd", "Pd", "Pd", "Pd", "Pd", "Pd", "Pd", "Pd", "Pd", "Pd", "Pd", "Pd", "Pd", "Pd", "Pd", "Pd", "Pd", "Pd", "Pd", "Pd", "Pd", "Pd", "Pd", "Pd", "Pd", "Pd", "Pd", "Pd", "Pd", "Pd", "Pd", "Pd", "Pd", "Pd", "Pd", "Pd", "Pd", "Pd", "Pd", "Pd", "Pd"], "cell": [[8.290332, 0.0, 0.0], [0.0, 8.290332, 0.0], [0.0, -0.829033, 21.45435]], "positions": [[0.69527, 4.89909, 16.166344], [2.076992, 0.810396, 17.327598], [0.69527, 3.049759, 17.936848], [2.076992, 5.432188, 18.452861], [0.69527, -0.615009, 19.150473], [2.076992, 1.679706, 19.903802], [0.69527, 4.024888, 20.475578], [2.076992, 6.334565, 21.094363], [0.69527, 1.134048, 0.386601], [2.076992, 3.443725, 1.005386], [0.69527, 5.788907, 1.577162], [2.076992, 8.083622, 2.330491], [0.69527, 2.036425, 3.028103], [2.076992, 4.418855, 3.544117], [0.69527, 6.658217, 4.153366], [2.076992, 2.569524, 5.31462], [2.076992, 7.167087, 15.620691], [0.69527, 1.235042, 15.027738], [2.076992, 3.478372, 14.340976], [0.69527, 5.801239, 13.632337], [2.076992, -0.168265, 13.031997], [0.69527, 2.124905, 12.386437], [2.076992, 4.421318, 11.703993], [0.69527, 6.730437, 11.05559], [2.076992, 0.738176, 10.425375], [0.69527, 3.047296, 9.776971], [2.076992, 5.343708, 9.094527], [0.69527, 7.636878, 8.448967], [2.076992, 1.667375, 7.848627], [0.69527, 3.990242, 7.139988], [2.076992, 6.233572, 6.453226], [0.69527, 0.301526, 5.860273], [3.458714, 4.89909, 16.166344], [4.840436, 0.810396, 17.327598], [3.458714, 3.049759, 17.936848], [4.840436, 5.432188, 18.452861], [3.458714, -0.615009, 19.150473], [4.840436, 1.679706, 19.903802], [3.458714, 4.024888, 20.475578], [4.840436, 6.334565, 21.094363], [3.458714, 1.134048, 0.386601], [4.840436, 3.443725, 1.005386], [3.458714, 5.788907, 1.577162], [4.840436, 8.083622, 2.330491], [3.458714, 2.036425, 3.028103], [4.840436, 4.418855, 3.544117], [3.458714, 6.658217, 4.153366], [4.840436, 2.569524, 5.31462], [4.840436, 7.167087, 15.620691], [3.458714, 1.235042, 15.027738], [4.840436, 3.478372, 14.340976], [3.458714, 5.801239, 13.632337], [4.840436, -0.168265, 13.031997], [3.458714, 2.124905, 12.386437], [4.840436, 4.421318, 11.703993], [3.458714, 6.730437, 11.05559], [4.840436, 0.738176, 10.425375], [3.458714, 3.047296, 9.776971], [4.840436, 5.343708, 9.094527], [3.458714, 7.636878, 8.448967], [4.840436, 1.667375, 7.848627], [3.458714, 3.990242, 7.139988], [4.840436, 6.233572, 6.453226], [3.458714, 0.301526, 5.860273], [6.222158, 4.89909, 16.166344], [7.60388, 0.810396, 17.327598], [6.222158, 3.049759, 17.936848], [7.60388, 5.432188, 18.452861], [6.222158, -0.615009, 19.150473], [7.60388, 1.679706, 19.903802], [6.222158, 4.024888, 20.475578], [7.60388, 6.334565, 21.094363], [6.222158, 1.134048, 0.386601], [7.60388, 3.443725, 1.005386], [6.222158, 5.788907, 1.577162], [7.60388, 8.083622, 2.330491], [6.222158, 2.036425, 3.028103], [7.60388, 4.418855, 3.544117], [6.222158, 6.658217, 4.153366], [7.60388, 2.569524, 5.31462], [7.60388, 7.167087, 15.620691], [6.222158, 1.235042, 15.027738], [7.60388, 3.478372, 14.340976], [6.222158, 5.801239, 13.632337], [7.60388, -0.168265, 13.031997], [6.222158, 2.124905, 12.386437], [7.60388, 4.421318, 11.703993], [6.222158, 6.730437, 11.05559], [7.60388, 0.738176, 10.425375], [6.222158, 3.047296, 9.776971], [7.60388, 5.343708, 9.094527], [6.222158, 7.636878, 8.448967], [7.60388, 1.667375, 7.848627], [6.222158, 3.990242, 7.139988], [7.60388, 6.233572, 6.453226], [6.222158, 0.301526, 5.860273]]}}, {"cell": "Σ9(221) tilt boundary with one Tl", "site": "in place of one Pd, 0.2 Å from site 3, with like sites only 2.76 Å apart, 11 neighbours at 2.63–3.11 Å and the next at 3.67", "energy_from_the_grain_eV": -0.19, "k_mesh": [4, 4, 2], "energy_eV": -675097.1567542931, "stress_GPa": [[0.6793, -0.0, -0.0], [-0.0, -0.4529, -0.1418], [-0.0, -0.1418, -1.2242]], "total_site_moment_bohr_magnetons": 0.0, "start_made_by": "relaxation in the learned potential PET-OMat", "start_angstrom": {"symbols": ["Pd", "Pd", "Pd", "Pd", "Pd", "Pd", "Pd", "Pd", "Pd", "Pd", "Pd", "Pd", "Pd", "Pd", "Pd", "Pd", "Pd", "Pd", "Pd", "Pd", "Pd", "Pd", "Pd", "Pd", "Pd", "Pd", "Pd", "Pd", "Pd", "Pd", "Pd", "Pd", "Pd", "Pd", "Pd", "Pd", "Pd", "Pd", "Pd", "Pd", "Pd", "Pd", "Pd", "Pd", "Pd", "Pd", "Pd", "Pd", "Pd", "Pd", "Pd", "Pd", "Pd", "Pd", "Pd", "Pd", "Pd", "Pd", "Pd", "Pd", "Pd", "Pd", "Pd", "Pd", "Pd", "Pd", "Pd", "Pd", "Pd", "Pd", "Pd", "Pd", "Pd", "Pd", "Pd", "Pd", "Pd", "Pd", "Pd", "Pd", "Tl", "Pd", "Pd", "Pd", "Pd", "Pd", "Pd", "Pd", "Pd", "Pd", "Pd", "Pd", "Pd", "Pd", "Pd", "Pd"], "cell": [[8.290332, 0.0, 0.0], [0.0, 8.290332, 0.0], [0.0, -0.829033, 21.45435]], "positions": [[0.722839, 4.768163, 16.139967], [2.076777, 0.865892, 17.329438], [0.720991, 3.104354, 18.048478], [2.081823, 5.498858, 18.417315], [0.690587, -0.56561, 19.147497], [2.083456, 1.705797, 19.941751], [0.700568, 4.078595, 20.518731], [2.078617, 6.377132, 21.091666], [0.697035, 1.161693, 0.408736], [2.079988, 3.475161, 1.025062], [0.69611, 5.825945, 1.592122], [2.078178, 8.109577, 2.343863], [0.696931, 2.059345, 3.040039], [2.078434, 4.438532, 3.556382], [0.69662, 6.674456, 4.157494], [2.077995, 2.57583, 5.316469], [2.100117, 7.135392, 15.660441], [0.709255, 1.221217, 15.018493], [2.091767, 3.442249, 14.277515], [0.700053, 5.772051, 13.634097], [2.079402, -0.199875, 13.035145], [0.696695, 2.084118, 12.358715], [2.079992, 4.39896, 11.681434], [0.695565, 6.713639, 11.06075], [2.076478, 0.71173, 10.40734], [0.695648, 3.029423, 9.765398], [2.077325, 5.334286, 9.08985], [0.69591, 7.622657, 8.441104], [2.077457, 1.657701, 7.840042], [0.695961, 3.987784, 7.140582], [2.07816, 6.228848, 6.44734], [0.696821, 0.305874, 5.85959], [3.459658, 4.829539, 16.133246], [4.842539, 0.865892, 17.329438], [3.459658, 3.086101, 17.985029], [4.837494, 5.498858, 18.417315], [3.459658, -0.567068, 19.150337], [4.83586, 1.705797, 19.941751], [3.459658, 4.073863, 20.483533], [4.840699, 6.377132, 21.091666], [3.459658, 1.15814, 0.406514], [4.839328, 3.475161, 1.025062], [3.459658, 5.821446, 1.579358], [4.841138, 8.109577, 2.343863], [3.459658, 2.05907, 3.036523], [4.840882, 4.438532, 3.556382], [3.459658, 6.672599, 4.152649], [4.841321, 2.57583, 5.316469], [4.819199, 7.135392, 15.660441], [3.459658, 1.20247, 15.011935], [4.827549, 3.442249, 14.277515], [3.459658, 5.78423, 13.625261], [4.839914, -0.199875, 13.035145], [3.459658, 2.083337, 12.347725], [4.839325, 4.39896, 11.681434], [3.459658, 6.713021, 11.048459], [4.842838, 0.71173, 10.40734], [3.459658, 3.02825, 9.757977], [4.841991, 5.334286, 9.08985], [3.459658, 7.62403, 8.437027], [4.84186, 1.657701, 7.840042], [3.459658, 3.987735, 7.136884], [4.841156, 6.228848, 6.44734], [3.459658, 0.305428, 5.855828], [6.196477, 4.768163, 16.139967], [7.604824, 0.979239, 17.35331], [6.198325, 3.104354, 18.048478], [7.604824, 5.454378, 18.453268], [6.228729, -0.56561, 19.147497], [7.604824, 1.716598, 19.958725], [6.218748, 4.078595, 20.518731], [7.604824, 6.382294, 21.097936], [6.222281, 1.161693, 0.408736], [7.604824, 3.476796, 1.038676], [6.223207, 5.825945, 1.592122], [7.604824, 8.112415, 2.347812], [6.222385, 2.059345, 3.040039], [7.604824, 4.439491, 3.566578], [6.222696, 6.674456, 4.157494], [7.604824, 2.573065, 5.320329], [7.604824, 7.10531, 15.844634], [6.210062, 1.221217, 15.018493], [7.604824, 3.434639, 14.294576], [6.219263, 5.772051, 13.634097], [7.604824, -0.199493, 13.052491], [6.222621, 2.084118, 12.358715], [7.604824, 4.398236, 11.693733], [6.223752, 6.713639, 11.06075], [7.604824, 0.712721, 10.408595], [6.223668, 3.029423, 9.765398], [7.604824, 5.333938, 9.097263], [6.223407, 7.622657, 8.441104], [7.604824, 1.657358, 7.842537], [6.223355, 3.987784, 7.140582], [7.604824, 6.228764, 6.450618], [6.222495, 0.305874, 5.85959]]}, "relaxed_by_dft_angstrom": {"symbols": ["Pd", "Pd", "Pd", "Pd", "Pd", "Pd", "Pd", "Pd", "Pd", "Pd", "Pd", "Pd", "Pd", "Pd", "Pd", "Pd", "Pd", "Pd", "Pd", "Pd", "Pd", "Pd", "Pd", "Pd", "Pd", "Pd", "Pd", "Pd", "Pd", "Pd", "Pd", "Pd", "Pd", "Pd", "Pd", "Pd", "Pd", "Pd", "Pd", "Pd", "Pd", "Pd", "Pd", "Pd", "Pd", "Pd", "Pd", "Pd", "Pd", "Pd", "Pd", "Pd", "Pd", "Pd", "Pd", "Pd", "Pd", "Pd", "Pd", "Pd", "Pd", "Pd", "Pd", "Pd", "Pd", "Pd", "Pd", "Pd", "Pd", "Pd", "Pd", "Pd", "Pd", "Pd", "Pd", "Pd", "Pd", "Pd", "Pd", "Pd", "Tl", "Pd", "Pd", "Pd", "Pd", "Pd", "Pd", "Pd", "Pd", "Pd", "Pd", "Pd", "Pd", "Pd", "Pd", "Pd"], "cell": [[8.290332, 0.0, 0.0], [0.0, 8.290332, 0.0], [0.0, -0.829033, 21.45435]], "positions": [[0.725564, 4.777788, 16.143575], [2.07884, 0.843467, 17.335852], [0.716305, 3.088994, 18.03235], [2.08309, 5.486956, 18.422256], [0.693677, -0.576665, 19.157859], [2.081614, 1.705368, 19.937634], [0.699386, 4.072975, 20.509692], [2.078962, 6.370961, 21.098837], [0.698561, 1.164246, 0.40646], [2.079374, 3.47847, 1.027201], [0.695785, 5.825048, 1.58862], [2.078689, 8.118983, 2.338009], [0.696887, 2.069902, 3.044648], [2.077485, 4.448843, 3.563933], [0.69703, 6.694666, 4.149511], [2.078561, 2.576686, 5.319212], [2.097533, 7.138928, 15.641052], [0.708701, 1.220924, 15.026477], [2.091832, 3.449088, 14.280627], [0.698909, 5.771764, 13.625282], [2.078766, -0.194967, 13.029701], [0.695895, 2.089529, 12.36884], [2.080711, 4.398928, 11.680231], [0.694017, 6.709259, 11.052937], [2.077126, 0.715233, 10.418323], [0.695674, 3.026008, 9.764084], [2.0768, 5.330477, 9.083945], [0.695967, 7.619723, 8.445682], [2.07757, 1.654185, 7.845716], [0.695562, 3.986229, 7.142958], [2.077437, 6.229396, 6.438013], [0.696178, 0.309762, 5.86888], [3.459658, 4.84261, 16.136049], [4.840476, 0.843467, 17.335852], [3.459658, 3.072258, 17.97102], [4.836226, 5.486956, 18.422256], [3.459658, -0.575479, 19.158795], [4.837702, 1.705368, 19.937634], [3.459658, 4.068206, 20.478856], [4.840354, 6.370961, 21.098837], [3.459658, 1.162535, 0.401418], [4.839942, 3.47847, 1.027201], [3.459658, 5.820506, 1.579798], [4.840627, 8.118983, 2.338009], [3.459658, 2.07189, 3.038746], [4.841832, 4.448843, 3.563933], [3.459658, 6.691025, 4.145405], [4.840755, 2.576686, 5.319212], [4.821783, 7.138928, 15.641052], [3.459658, 1.211433, 15.021529], [4.827484, 3.449088, 14.280627], [3.459658, 5.788332, 13.617252], [4.84055, -0.194967, 13.029701], [3.459658, 2.090064, 12.355345], [4.838605, 4.398928, 11.680231], [3.459658, 6.709281, 11.03884], [4.84219, 0.715233, 10.418323], [3.459658, 3.027217, 9.752767], [4.842516, 5.330477, 9.083945], [3.459658, 7.621042, 8.440021], [4.841746, 1.654185, 7.845716], [3.459658, 3.986964, 7.137119], [4.841879, 6.229396, 6.438013], [3.459658, 0.308243, 5.865892], [6.193752, 4.777788, 16.143575], [7.604824, 0.938918, 17.369082], [6.203011, 3.088994, 18.03235], [7.604824, 5.450359, 18.448586], [6.225639, -0.576665, 19.157859], [7.604824, 1.711613, 19.964445], [6.21993, 4.072975, 20.509692], [7.604824, 6.378161, 21.102707], [6.220755, 1.164246, 0.40646], [7.604824, 3.479133, 1.042635], [6.223532, 5.825048, 1.58862], [7.604824, 8.121006, 2.341031], [6.222429, 2.069902, 3.044648], [7.604824, 4.452092, 3.572562], [6.222286, 6.694666, 4.149511], [7.604824, 2.577326, 5.322445], [7.604824, 7.101269, 15.817798], [6.210615, 1.220924, 15.026477], [7.604824, 3.436275, 14.306073], [6.220407, 5.771764, 13.625282], [7.604824, -0.198392, 13.050864], [6.223421, 2.089529, 12.36884], [7.604824, 4.394103, 11.697406], [6.2253, 6.709259, 11.052937], [7.604824, 0.714977, 10.420685], [6.223642, 3.026008, 9.764084], [7.604824, 5.329314, 9.093513], [6.22335, 7.619723, 8.445682], [7.604824, 1.654002, 7.848675], [6.223754, 3.986229, 7.142958], [7.604824, 6.2289, 6.440903], [6.223138, 0.309762, 5.86888]]}}, {"cell": "Σ9(221) tilt boundary with one Tl", "site": "in place of one Pd, 0.1 Å from site 5, with like sites only 2.76 Å apart, 11 neighbours at 2.75–2.90 Å and the next at 3.28", "energy_from_the_grain_eV": -0.178, "k_mesh": [4, 4, 2], "energy_eV": -675097.1416090486, "stress_GPa": [[0.6139, -0.0, -0.0], [-0.0, -0.4089, -0.0507], [-0.0, -0.0507, -1.2945]], "total_site_moment_bohr_magnetons": 0.0, "start_made_by": "relaxation in the learned potential PET-OMat", "start_angstrom": {"symbols": ["Pd", "Pd", "Pd", "Pd", "Pd", "Pd", "Pd", "Pd", "Pd", "Pd", "Pd", "Pd", "Pd", "Pd", "Pd", "Pd", "Pd", "Pd", "Pd", "Pd", "Pd", "Pd", "Pd", "Pd", "Pd", "Pd", "Pd", "Pd", "Pd", "Pd", "Pd", "Pd", "Pd", "Pd", "Pd", "Pd", "Pd", "Pd", "Pd", "Pd", "Pd", "Pd", "Pd", "Pd", "Tl", "Pd", "Pd", "Pd", "Pd", "Pd", "Pd", "Pd", "Pd", "Pd", "Pd", "Pd", "Pd", "Pd", "Pd", "Pd", "Pd", "Pd", "Pd", "Pd", "Pd", "Pd", "Pd", "Pd", "Pd", "Pd", "Pd", "Pd", "Pd", "Pd", "Pd", "Pd", "Pd", "Pd", "Pd", "Pd", "Pd", "Pd", "Pd", "Pd", "Pd", "Pd", "Pd", "Pd", "Pd", "Pd", "Pd", "Pd", "Pd", "Pd", "Pd", "Pd"], "cell": [[8.290332, 0.0, 0.0], [0.0, 8.290332, 0.0], [0.0, -0.829033, 21.45435]], "positions": [[0.696123, 4.899294, 16.163222], [2.077073, 0.811671, 17.323307], [0.694262, 3.043797, 17.92433], [2.077419, 5.419125, 18.441378], [0.697612, -0.626642, 19.134897], [2.075408, 1.668673, 19.892289], [0.691933, 4.00545, 20.458891], [2.075839, 6.304503, 21.065545], [0.693036, 1.117692, 0.364584], [2.069273, 3.424734, 1.006825], [0.687112, 5.749536, 1.561047], [2.052347, 8.020298, 2.264584], [0.678972, 2.010711, 3.053973], [2.068755, 4.453549, 3.559206], [0.683873, 6.688311, 4.154819], [2.05797, 2.618431, 5.378507], [2.078266, 7.168378, 15.628428], [0.695642, 1.243516, 15.033447], [2.077719, 3.484925, 14.343739], [0.696323, 5.813866, 13.64098], [2.0778, -0.155351, 13.045294], [0.695805, 2.136829, 12.394978], [2.077497, 4.437408, 11.719073], [0.696984, 6.752008, 11.072922], [2.077605, 0.754719, 10.441732], [0.694661, 3.069138, 9.796794], [2.077242, 5.370511, 9.119059], [0.698005, 7.658475, 8.458305], [2.07565, 1.68937, 7.879024], [0.686877, 4.034339, 7.184246], [2.077836, 6.254803, 6.455841], [0.694563, 0.327596, 5.869294], [3.459658, 4.896888, 16.164673], [4.842244, 0.811671, 17.323307], [3.459658, 3.043567, 17.930085], [4.841897, 5.419125, 18.441378], [3.459658, -0.630715, 19.121863], [4.843908, 1.668673, 19.892289], [3.459658, 3.999022, 20.468005], [4.843477, 6.304503, 21.065545], [3.459658, 1.107267, 0.340139], [4.850044, 3.424734, 1.006825], [3.459658, 5.759465, 1.561404], [4.866969, 8.020298, 2.264584], [3.459658, 1.939153, 3.094628], [4.850562, 4.453549, 3.559206], [3.459658, 6.701915, 4.151689], [4.861347, 2.618431, 5.378507], [4.841051, 7.168378, 15.628428], [3.459658, 1.243295, 15.033232], [4.841598, 3.484925, 14.343739], [3.459658, 5.81274, 13.642166], [4.841516, -0.155351, 13.045294], [3.459658, 2.136786, 12.396217], [4.84182, 4.437408, 11.719073], [3.459658, 6.748338, 11.075463], [4.841711, 0.754719, 10.441732], [3.459658, 3.068713, 9.797948], [4.842075, 5.370511, 9.119059], [3.459658, 7.651449, 8.473474], [4.843666, 1.68937, 7.879024], [3.459658, 4.025609, 7.17772], [4.84148, 6.254803, 6.455841], [3.459658, 0.319072, 5.911205], [6.223193, 4.899294, 16.163222], [7.604824, 0.807076, 17.326177], [6.225054, 3.043797, 17.92433], [7.604824, 5.426715, 18.440347], [6.221705, -0.626642, 19.134897], [7.604824, 1.668426, 19.892456], [6.227384, 4.00545, 20.458891], [7.604824, 6.313046, 21.076271], [6.22628, 1.117692, 0.364584], [7.604824, 3.409386, 1.005631], [6.232204, 5.749536, 1.561047], [7.604824, 8.060561, 2.295926], [6.240345, 2.010711, 3.053973], [7.604824, 4.42229, 3.542253], [6.235443, 6.688311, 4.154819], [7.604824, 2.611981, 5.348737], [7.604824, 7.168816, 15.62686], [6.223675, 1.243516, 15.033447], [7.604824, 3.485471, 14.343309], [6.222994, 5.813866, 13.64098], [7.604824, -0.154515, 13.043134], [6.223512, 2.136829, 12.394978], [7.604824, 4.4386, 11.719964], [6.222332, 6.752008, 11.072922], [7.604824, 0.755207, 10.434956], [6.224656, 3.069138, 9.796794], [7.604824, 5.378853, 9.127461], [6.221311, 7.658475, 8.458305], [7.604824, 1.689525, 7.86511], [6.23244, 4.034339, 7.184246], [7.604824, 6.264162, 6.465428], [6.224753, 0.327596, 5.869294]]}, "relaxed_by_dft_angstrom": {"symbols": ["Pd", "Pd", "Pd", "Pd", "Pd", "Pd", "Pd", "Pd", "Pd", "Pd", "Pd", "Pd", "Pd", "Pd", "Pd", "Pd", "Pd", "Pd", "Pd", "Pd", "Pd", "Pd", "Pd", "Pd", "Pd", "Pd", "Pd", "Pd", "Pd", "Pd", "Pd", "Pd", "Pd", "Pd", "Pd", "Pd", "Pd", "Pd", "Pd", "Pd", "Pd", "Pd", "Pd", "Pd", "Tl", "Pd", "Pd", "Pd", "Pd", "Pd", "Pd", "Pd", "Pd", "Pd", "Pd", "Pd", "Pd", "Pd", "Pd", "Pd", "Pd", "Pd", "Pd", "Pd", "Pd", "Pd", "Pd", "Pd", "Pd", "Pd", "Pd", "Pd", "Pd", "Pd", "Pd", "Pd", "Pd", "Pd", "Pd", "Pd", "Pd", "Pd", "Pd", "Pd", "Pd", "Pd", "Pd", "Pd", "Pd", "Pd", "Pd", "Pd", "Pd", "Pd", "Pd", "Pd"], "cell": [[8.290332, 0.0, 0.0], [0.0, 8.290332, 0.0], [0.0, -0.829033, 21.45435]], "positions": [[0.696405, 4.905559, 16.163945], [2.077206, 0.7886, 17.331478], [0.695262, 3.031387, 17.913166], [2.077615, 5.405738, 18.442864], [0.696869, -0.636787, 19.143172], [2.075733, 1.667416, 19.894053], [0.691975, 4.000504, 20.455458], [2.075519, 6.303492, 21.072726], [0.693399, 1.119399, 0.363977], [2.070333, 3.43156, 1.009436], [0.687749, 5.756929, 1.562036], [2.055604, 8.033749, 2.271898], [0.681039, 2.025505, 3.050068], [2.069954, 4.462814, 3.564567], [0.683589, 6.704063, 4.152158], [2.063224, 2.605917, 5.36818], [2.078973, 7.167495, 15.613574], [0.695676, 1.244187, 15.043449], [2.07727, 3.487295, 14.347579], [0.696024, 5.81527, 13.634448], [2.078006, -0.152199, 13.039789], [0.695919, 2.142259, 12.403205], [2.077963, 4.437523, 11.720288], [0.697183, 6.7472, 11.062661], [2.077626, 0.760228, 10.450882], [0.694912, 3.070481, 9.793392], [2.076318, 5.365419, 9.109151], [0.698101, 7.657452, 8.466176], [2.076255, 1.689043, 7.881567], [0.688427, 4.029196, 7.172634], [2.078229, 6.254252, 6.450006], [0.692071, 0.326158, 5.885083], [3.459658, 4.901274, 16.164388], [4.84211, 0.7886, 17.331478], [3.459658, 3.031457, 17.921519], [4.841701, 5.405738, 18.442864], [3.459658, -0.640044, 19.133022], [4.843583, 1.667416, 19.894053], [3.459658, 3.996556, 20.466234], [4.843798, 6.303492, 21.072726], [3.459658, 1.111911, 0.341422], [4.848983, 3.43156, 1.009436], [3.459658, 5.76882, 1.561489], [4.863712, 8.033749, 2.271898], [3.459658, 1.960513, 3.077834], [4.849362, 4.462814, 3.564567], [3.459658, 6.707559, 4.150577], [4.856092, 2.605917, 5.36818], [4.840343, 7.167495, 15.613574], [3.459658, 1.244174, 15.043194], [4.842047, 3.487295, 14.347579], [3.459658, 5.814223, 13.634179], [4.841311, -0.152199, 13.039789], [3.459658, 2.142531, 12.404503], [4.841354, 4.437523, 11.720288], [3.459658, 6.744312, 11.063399], [4.841691, 0.760228, 10.450882], [3.459658, 3.068767, 9.794649], [4.842998, 5.365419, 9.109151], [3.459658, 7.651054, 8.475827], [4.843061, 1.689043, 7.881567], [3.459658, 4.021554, 7.173783], [4.841087, 6.254252, 6.450006], [3.459658, 0.318222, 5.916805], [6.222912, 4.905559, 16.163945], [7.604824, 0.78496, 17.333855], [6.224055, 3.031387, 17.913166], [7.604824, 5.411463, 18.442013], [6.222448, -0.636787, 19.143172], [7.604824, 1.667743, 19.8951], [6.227341, 4.000504, 20.455458], [7.604824, 6.309379, 21.081672], [6.225918, 1.119399, 0.363977], [7.604824, 3.415967, 1.010813], [6.231567, 5.756929, 1.562036], [7.604824, 8.072376, 2.294709], [6.238278, 2.025505, 3.050068], [7.604824, 4.435117, 3.548511], [6.235727, 6.704063, 4.152158], [7.604824, 2.603188, 5.344416], [7.604824, 7.169087, 15.612255], [6.22364, 1.244187, 15.043449], [7.604824, 3.487239, 14.349034], [6.223292, 5.81527, 13.634448], [7.604824, -0.151898, 13.03733], [6.223397, 2.142259, 12.403205], [7.604824, 4.438205, 11.72155], [6.222134, 6.7472, 11.062661], [7.604824, 0.761622, 10.445717], [6.224404, 3.070481, 9.793392], [7.604824, 5.372591, 9.117926], [6.221215, 7.657452, 8.466176], [7.604824, 1.690423, 7.870266], [6.230889, 4.029196, 7.172634], [7.604824, 6.262936, 6.460928], [6.227246, 0.326158, 5.885083]]}}, {"cell": "Σ9(221) tilt boundary with one Tl", "site": "in place of one Pd, 0.1 Å from site 6, with like sites only 2.76 Å apart, 11 neighbours at 2.73–2.95 Å and the next at 3.76", "energy_from_the_grain_eV": -0.12, "k_mesh": [4, 4, 2], "energy_eV": -675097.0878015205, "stress_GPa": [[0.5581, -0.0, -0.0], [-0.0, -0.5945, 0.0467], [-0.0, 0.0467, -1.1892]], "total_site_moment_bohr_magnetons": 0.0, "start_made_by": "relaxation in the learned potential PET-OMat", "start_angstrom": {"symbols": ["Pd", "Pd", "Pd", "Pd", "Pd", "Pd", "Pd", "Pd", "Pd", "Pd", "Pd", "Pd", "Pd", "Pd", "Pd", "Pd", "Pd", "Pd", "Pd", "Pd", "Pd", "Pd", "Pd", "Pd", "Pd", "Pd", "Pd", "Pd", "Pd", "Pd", "Pd", "Pd", "Pd", "Pd", "Pd", "Pd", "Pd", "Pd", "Pd", "Pd", "Pd", "Pd", "Pd", "Pd", "Pd", "Pd", "Pd", "Pd", "Pd", "Pd", "Pd", "Pd", "Pd", "Pd", "Pd", "Pd", "Pd", "Pd", "Pd", "Pd", "Pd", "Pd", "Pd", "Pd", "Pd", "Pd", "Pd", "Pd", "Pd", "Pd", "Pd", "Pd", "Pd", "Pd", "Pd", "Tl", "Pd", "Pd", "Pd", "Pd", "Pd", "Pd", "Pd", "Pd", "Pd", "Pd", "Pd", "Pd", "Pd", "Pd", "Pd", "Pd", "Pd", "Pd", "Pd", "Pd"], "cell": [[8.290332, 0.0, 0.0], [0.0, 8.290332, 0.0], [0.0, -0.829033, 21.45435]], "positions": [[0.697045, 4.900874, 16.157885], [2.078571, 0.812449, 17.326025], [0.696797, 3.051178, 17.920714], [2.077448, 5.436768, 18.440684], [0.696614, -0.61857, 19.14267], [2.083148, 1.683777, 19.884463], [0.698552, 4.025521, 20.456131], [2.08007, 6.331056, 21.088067], [0.706407, 1.136705, 0.364197], [2.089318, 3.43696, 0.979642], [0.708162, 5.768867, 1.568126], [2.093687, 8.070189, 2.351103], [0.721651, 2.097904, 3.014978], [2.104228, 4.411315, 3.522432], [0.71787, 6.568581, 4.225703], [2.0787, 2.583109, 5.322087], [2.077434, 7.170412, 15.625761], [0.695887, 1.243142, 15.033501], [2.078324, 3.48347, 14.340429], [0.696222, 5.809636, 13.635497], [2.077701, -0.158727, 13.04312], [0.696274, 2.132763, 12.392991], [2.07789, 4.428345, 11.711076], [0.696085, 6.74271, 11.070755], [2.077192, 0.751526, 10.439771], [0.695938, 3.055335, 9.784343], [2.078012, 5.353741, 9.116364], [0.696396, 7.65603, 8.473807], [2.076915, 1.679893, 7.85593], [0.696337, 4.002262, 7.150709], [2.089485, 6.256108, 6.511581], [0.699323, 0.306089, 5.868016], [3.459658, 4.902896, 16.160159], [4.840746, 0.812449, 17.326025], [3.459658, 3.055199, 17.920761], [4.841868, 5.436768, 18.440684], [3.459658, -0.61602, 19.144015], [4.836169, 1.683777, 19.884463], [3.459658, 4.028967, 20.457723], [4.839246, 6.331056, 21.088067], [3.459658, 1.124072, 0.380402], [4.829998, 3.43696, 0.979642], [3.459658, 5.791443, 1.568632], [4.825629, 8.070189, 2.351103], [3.459658, 2.027136, 3.027477], [4.815088, 4.411315, 3.522432], [3.459658, 6.639515, 4.19119], [4.840616, 2.583109, 5.322087], [4.841883, 7.170412, 15.625761], [3.459658, 1.242476, 15.032253], [4.840993, 3.48347, 14.340429], [3.459658, 5.80936, 13.636466], [4.841615, -0.158727, 13.04312], [3.459658, 2.132413, 12.393212], [4.841427, 4.428345, 11.711076], [3.459658, 6.742268, 11.072081], [4.842125, 0.751526, 10.439771], [3.459658, 3.054552, 9.78524], [4.841304, 5.353741, 9.116364], [3.459658, 7.661265, 8.479486], [4.842402, 1.679893, 7.85593], [3.459658, 3.998672, 7.154751], [4.829831, 6.256108, 6.511581], [3.459658, 0.314516, 5.868921], [6.222271, 4.900874, 16.157885], [7.604824, 0.810719, 17.327371], [6.222519, 3.051178, 17.920714], [7.604824, 5.432744, 18.433288], [6.222702, -0.61857, 19.14267], [7.604824, 1.681547, 19.88908], [6.220765, 4.025521, 20.456131], [7.604824, 6.325421, 21.082249], [6.212909, 1.136705, 0.364197], [7.604824, 3.447491, 0.978961], [6.211154, 5.768867, 1.568126], [7.604824, 8.103103, 2.442928], [6.197665, 2.097904, 3.014978], [7.604824, 4.404934, 3.527039], [6.201447, 6.568581, 4.225703], [7.604824, 2.574442, 5.324773], [7.604824, 7.16927, 15.626295], [6.22343, 1.243142, 15.033501], [7.604824, 3.483521, 14.339388], [6.223094, 5.809636, 13.635497], [7.604824, -0.158375, 13.043252], [6.223043, 2.132763, 12.392991], [7.604824, 4.428716, 11.711055], [6.223232, 6.74271, 11.070755], [7.604824, 0.751106, 10.438793], [6.223379, 3.055335, 9.784343], [7.604824, 5.352937, 9.11642], [6.222921, 7.65603, 8.473807], [7.604824, 1.677349, 7.856259], [6.222979, 4.002262, 7.150709], [7.604824, 6.255001, 6.508014], [6.219993, 0.306089, 5.868016]]}, "relaxed_by_dft_angstrom": {"symbols": ["Pd", "Pd", "Pd", "Pd", "Pd", "Pd", "Pd", "Pd", "Pd", "Pd", "Pd", "Pd", "Pd", "Pd", "Pd", "Pd", "Pd", "Pd", "Pd", "Pd", "Pd", "Pd", "Pd", "Pd", "Pd", "Pd", "Pd", "Pd", "Pd", "Pd", "Pd", "Pd", "Pd", "Pd", "Pd", "Pd", "Pd", "Pd", "Pd", "Pd", "Pd", "Pd", "Pd", "Pd", "Pd", "Pd", "Pd", "Pd", "Pd", "Pd", "Pd", "Pd", "Pd", "Pd", "Pd", "Pd", "Pd", "Pd", "Pd", "Pd", "Pd", "Pd", "Pd", "Pd", "Pd", "Pd", "Pd", "Pd", "Pd", "Pd", "Pd", "Pd", "Pd", "Pd", "Pd", "Tl", "Pd", "Pd", "Pd", "Pd", "Pd", "Pd", "Pd", "Pd", "Pd", "Pd", "Pd", "Pd", "Pd", "Pd", "Pd", "Pd", "Pd", "Pd", "Pd", "Pd"], "cell": [[8.290332, 0.0, 0.0], [0.0, 8.290332, 0.0], [0.0, -0.829033, 21.45435]], "positions": [[0.696186, 4.909538, 16.160024], [2.078644, 0.789388, 17.332672], [0.697049, 3.038523, 17.909815], [2.077226, 5.418866, 18.443851], [0.695721, -0.6302, 19.150682], [2.083519, 1.682008, 19.881887], [0.698131, 4.018024, 20.45694], [2.079375, 6.323909, 21.093634], [0.707014, 1.138393, 0.35943], [2.087372, 3.437443, 0.984448], [0.705483, 5.769379, 1.570652], [2.092983, 8.078238, 2.339245], [0.719095, 2.097692, 3.022393], [2.098702, 4.422407, 3.530333], [0.719712, 6.600638, 4.211971], [2.081769, 2.584446, 5.322484], [2.076954, 7.170912, 15.609563], [0.695826, 1.244558, 15.043172], [2.078469, 3.486997, 14.346577], [0.696245, 5.811349, 13.629154], [2.077409, -0.156157, 13.03724], [0.696268, 2.137763, 12.402074], [2.077381, 4.42799, 11.714055], [0.696129, 6.738485, 11.059823], [2.076862, 0.757193, 10.449427], [0.696268, 3.056422, 9.781888], [2.078172, 5.350204, 9.108959], [0.696267, 7.65526, 8.477272], [2.077411, 1.680064, 7.861597], [0.695939, 4.003114, 7.146945], [2.087253, 6.259145, 6.501175], [0.698725, 0.31201, 5.880568], [3.459658, 4.91255, 16.16213], [4.840672, 0.789388, 17.332672], [3.459658, 3.041116, 17.904862], [4.84209, 5.418866, 18.443851], [3.459658, -0.630217, 19.148418], [4.835798, 1.682008, 19.881887], [3.459658, 4.020849, 20.454628], [4.839941, 6.323909, 21.093634], [3.459658, 1.125156, 0.3715], [4.831944, 3.437443, 0.984448], [3.459658, 5.787347, 1.568149], [4.826334, 8.078238, 2.339245], [3.459658, 2.040392, 3.028775], [4.820614, 4.422407, 3.530333], [3.459658, 6.658985, 4.182911], [4.837548, 2.584446, 5.322484], [4.842362, 7.170912, 15.609563], [3.459658, 1.243578, 15.041527], [4.840847, 3.486997, 14.346577], [3.459658, 5.810994, 13.629245], [4.841907, -0.156157, 13.03724], [3.459658, 2.137478, 12.402671], [4.841935, 4.42799, 11.714055], [3.459658, 6.738452, 11.062432], [4.842454, 0.757193, 10.449427], [3.459658, 3.05537, 9.785], [4.841144, 5.350204, 9.108959], [3.459658, 7.659284, 8.484539], [4.841905, 1.680064, 7.861597], [3.459658, 3.99923, 7.155427], [4.832063, 6.259145, 6.501175], [3.459658, 0.316283, 5.879048], [6.22313, 4.909538, 16.160024], [7.604824, 0.789457, 17.335828], [6.222267, 3.038523, 17.909815], [7.604824, 5.412487, 18.442113], [6.223596, -0.6302, 19.150682], [7.604824, 1.680555, 19.890854], [6.221185, 4.018024, 20.45694], [7.604824, 6.321933, 21.088972], [6.212302, 1.138393, 0.35943], [7.604824, 3.44703, 0.986519], [6.213833, 5.769379, 1.570652], [7.604824, 8.113066, 2.422387], [6.200221, 2.097692, 3.022393], [7.604824, 4.415293, 3.539454], [6.199604, 6.600638, 4.211971], [7.604824, 2.572902, 5.323049], [7.604824, 7.170817, 15.611931], [6.22349, 1.244558, 15.043172], [7.604824, 3.486477, 14.345129], [6.223071, 5.811349, 13.629154], [7.604824, -0.155848, 13.038077], [6.223048, 2.137763, 12.402074], [7.604824, 4.428175, 11.713611], [6.223188, 6.738485, 11.059823], [7.604824, 0.756172, 10.448592], [6.223048, 3.056422, 9.781888], [7.604824, 5.348952, 9.108923], [6.22305, 7.65526, 8.477272], [7.604824, 1.677937, 7.862628], [6.223378, 4.003114, 7.146945], [7.604824, 6.257238, 6.495824], [6.220591, 0.31201, 5.880568]]}}, {"cell": "clean Σ5(100) twist boundary", "k_mesh": [4, 4, 2], "energy_eV": -698565.9906423743, "stress_GPa": [[2.1605, 0.0, -0.0], [0.0, 2.1605, -0.0], [-0.0, -0.0, -0.3227]], "total_site_moment_bohr_magnetons": 0.0, "start_made_by": "relaxation in the learned potential PET-OMat", "start_angstrom": {"symbols": ["Pd", "Pd", "Pd", "Pd", "Pd", "Pd", "Pd", "Pd", "Pd", "Pd", "Pd", "Pd", "Pd", "Pd", "Pd", "Pd", "Pd", "Pd", "Pd", "Pd", "Pd", "Pd", "Pd", "Pd", "Pd", "Pd", "Pd", "Pd", "Pd", "Pd", "Pd", "Pd", "Pd", "Pd", "Pd", "Pd", "Pd", "Pd", "Pd", "Pd", "Pd", "Pd", "Pd", "Pd", "Pd", "Pd", "Pd", "Pd", "Pd", "Pd", "Pd", "Pd", "Pd", "Pd", "Pd", "Pd", "Pd", "Pd", "Pd", "Pd", "Pd", "Pd", "Pd", "Pd", "Pd", "Pd", "Pd", "Pd", "Pd", "Pd", "Pd", "Pd", "Pd", "Pd", "Pd", "Pd", "Pd", "Pd", "Pd", "Pd", "Pd", "Pd", "Pd", "Pd", "Pd", "Pd", "Pd", "Pd", "Pd", "Pd", "Pd", "Pd", "Pd", "Pd", "Pd", "Pd", "Pd", "Pd", "Pd", "Pd"], "cell": [[8.290332, -2.763444, 0.0], [2.763444, 8.290332, 0.0], [0.0, 0.0, 20.149965]], "positions": [[8.56476, 2.975949, 16.29639], [3.108449, 2.921573, 16.29639], [2.983496, 5.668816, 16.29639], [0.290629, 0.087552, 16.29639], [8.57286, 0.150028, 16.052648], [9.954582, 4.295194, 18.255777], [4.441888, 4.322598, 18.193083], [7.218542, 1.517556, 18.193083], [1.636847, 1.545944, 18.193083], [1.650056, 4.267791, 18.193083], [0.291042, 0.158407, 0.010565], [8.57286, 0.150028, 0.010565], [8.564347, 2.905094, 0.010565], [3.037594, 2.921986, 0.010565], [3.054351, 5.668403, 0.010565], [1.636847, 1.545944, 1.978013], [1.650056, 4.267791, 1.978013], [9.954582, 4.295194, 1.915319], [4.441888, 4.322598, 1.978013], [7.218542, 1.517556, 1.978013], [3.108449, 2.921573, 3.874706], [2.983496, 5.668816, 3.874706], [5.817517, 2.850996, 3.874706], [8.57286, 0.150028, 4.118448], [8.56476, 2.975949, 3.874706], [8.25255, 2.039318, 13.949689], [2.171818, 3.233783, 13.949689], [9.954582, 4.295194, 14.193431], [6.683571, -0.170282, 13.949689], [0.602839, 1.024183, 13.949689], [1.945682, 5.154667, 12.052995], [4.146263, 3.435722, 12.052995], [6.331666, 1.813182, 12.052995], [8.57286, 0.150028, 11.990302], [8.050611, 4.013763, 12.052995], [6.626639, -0.1281, 10.085548], [0.560657, 0.967251, 10.085548], [8.294732, 2.09625, 10.085548], [2.22875, 3.191601, 10.085548], [9.954582, 4.295194, 10.085548], [8.57286, 0.150028, 8.180794], [2.523723, 1.250319, 8.118101], [1.945682, 5.154667, 8.118101], [4.146263, 3.435722, 8.118101], [6.331666, 1.813182, 8.118101], [2.171818, 3.233783, 6.221407], [9.954582, 4.295194, 5.977665], [6.683571, -0.170282, 6.221407], [0.602839, 1.024183, 6.221407], [8.25255, 2.039318, 6.221407], [3.037872, 0.212505, 16.29639], [8.635337, 5.685017, 16.29639], [5.74694, 0.141928, 16.29639], [5.817517, 2.850996, 16.29639], [5.809416, 5.676916, 16.052648], [4.427694, 1.53175, 18.255777], [7.205332, -1.20429, 18.193083], [4.455098, 7.044445, 18.193083], [7.163735, 4.309388, 18.193083], [4.4135, -1.259097, 18.193083], [5.81793, 2.921851, 0.010565], [5.809416, 5.676916, 0.010565], [3.037459, 0.14165, 0.010565], [8.564482, 5.68543, 0.010565], [5.817795, 0.141515, 0.010565], [7.163735, 4.309388, 1.978013], [4.4135, -1.259097, 1.978013], [4.427694, 1.53175, 1.915319], [7.205332, -1.20429, 1.978013], [4.455098, 7.044445, 1.978013], [8.635337, 5.685017, 3.874706], [5.74694, 0.141928, 3.874706], [0.290629, 0.087552, 3.874706], [5.809416, 5.676916, 4.118448], [3.037872, 0.212505, 3.874706], [2.725662, -0.724126, 13.949689], [7.698706, 5.997227, 13.949689], [4.427694, 1.53175, 14.193431], [3.920127, 5.356606, 13.949689], [6.129727, 3.787627, 13.949689], [4.709126, -0.372221, 12.052995], [6.909707, -2.091166, 12.052995], [3.568222, 7.34007, 12.052995], [5.809416, 5.676916, 11.990302], [2.523723, 1.250319, 12.052995], [3.863195, 5.398788, 10.085548], [6.087545, 3.730695, 10.085548], [2.767844, -0.667194, 10.085548], [7.755638, 5.955045, 10.085548], [4.427694, 1.53175, 10.085548], [5.809416, 5.676916, 8.180794], [8.050611, 4.013763, 8.118101], [4.709126, -0.372221, 8.118101], [6.909707, -2.091166, 8.118101], [3.568222, 7.34007, 8.118101], [7.698706, 5.997227, 6.221407], [4.427694, 1.53175, 5.977665], [3.920127, 5.356606, 6.221407], [6.129727, 3.787627, 6.221407], [2.725662, -0.724126, 6.221407]]}, "relaxed_by_dft_angstrom": {"symbols": ["Pd", "Pd", "Pd", "Pd", "Pd", "Pd", "Pd", "Pd", "Pd", "Pd", "Pd", "Pd", "Pd", "Pd", "Pd", "Pd", "Pd", "Pd", "Pd", "Pd", "Pd", "Pd", "Pd", "Pd", "Pd", "Pd", "Pd", "Pd", "Pd", "Pd", "Pd", "Pd", "Pd", "Pd", "Pd", "Pd", "Pd", "Pd", "Pd", "Pd", "Pd", "Pd", "Pd", "Pd", "Pd", "Pd", "Pd", "Pd", "Pd", "Pd", "Pd", "Pd", "Pd", "Pd", "Pd", "Pd", "Pd", "Pd", "Pd", "Pd", "Pd", "Pd", "Pd", "Pd", "Pd", "Pd", "Pd", "Pd", "Pd", "Pd", "Pd", "Pd", "Pd", "Pd", "Pd", "Pd", "Pd", "Pd", "Pd", "Pd", "Pd", "Pd", "Pd", "Pd", "Pd", "Pd", "Pd", "Pd", "Pd", "Pd", "Pd", "Pd", "Pd", "Pd", "Pd", "Pd", "Pd", "Pd", "Pd", "Pd"], "cell": [[8.290332, -2.763444, 0.0], [2.763444, 8.290332, 0.0], [0.0, 0.0, 20.149965]], "positions": [[8.561936, 2.984952, 16.293233], [3.117452, 2.924397, 16.293233], [2.974493, 5.665992, 16.293233], [0.293453, 0.078549, 16.293233], [8.57286, 0.150028, 16.050389], [9.954582, 4.295194, 18.257148], [4.439693, 4.324836, 18.194437], [7.22078, 1.519752, 18.194437], [1.634609, 1.543749, 18.194437], [1.652252, 4.265553, 18.194437], [0.287101, 0.160391, 0.010565], [8.57286, 0.150028, 0.010565], [8.568288, 2.90311, 0.010565], [3.03561, 2.918045, 0.010565], [3.056334, 5.672344, 0.010565], [1.634609, 1.543749, 1.976659], [1.652252, 4.265553, 1.976659], [9.954582, 4.295194, 1.913948], [4.439693, 4.324836, 1.976659], [7.22078, 1.519752, 1.976659], [3.117452, 2.924397, 3.877863], [2.974493, 5.665992, 3.877863], [5.820341, 2.841993, 3.877863], [8.57286, 0.150028, 4.120707], [8.561936, 2.984952, 3.877863], [8.244889, 2.03381, 13.952845], [2.16631, 3.241444, 13.952845], [9.954582, 4.295194, 14.19569], [6.689079, -0.177943, 13.952845], [0.6105, 1.029691, 13.952845], [1.948781, 5.15514, 12.051642], [4.143164, 3.435249, 12.051642], [6.331193, 1.816281, 12.051642], [8.57286, 0.150028, 11.988931], [8.051084, 4.010664, 12.051642], [6.627417, -0.123757, 10.085548], [0.556313, 0.968029, 10.085548], [8.299075, 2.095472, 10.085548], [2.227972, 3.187257, 10.085548], [9.954582, 4.295194, 10.085548], [8.57286, 0.150028, 8.182165], [2.524196, 1.24722, 8.119454], [1.948781, 5.15514, 8.119454], [4.143164, 3.435249, 8.119454], [6.331193, 1.816281, 8.119454], [2.16631, 3.241444, 6.21825], [9.954582, 4.295194, 5.975406], [6.689079, -0.177943, 6.21825], [0.6105, 1.029691, 6.21825], [8.244889, 2.03381, 6.21825], [3.035048, 0.221508, 16.293233], [8.64434, 5.687841, 16.293233], [5.737937, 0.139104, 16.293233], [5.820341, 2.841993, 16.293233], [5.809416, 5.676916, 16.050389], [4.427694, 1.53175, 18.257148], [7.203137, -1.202052, 18.194437], [4.457336, 7.04664, 18.194437], [7.161497, 4.307193, 18.194437], [4.415696, -1.261335, 18.194437], [5.813989, 2.923835, 0.010565], [5.809416, 5.676916, 0.010565], [3.0414, 0.139666, 0.010565], [8.562498, 5.681489, 0.010565], [5.819778, 0.145456, 0.010565], [7.161497, 4.307193, 1.976659], [4.415696, -1.261335, 1.976659], [4.427694, 1.53175, 1.913948], [7.203137, -1.202052, 1.976659], [4.457336, 7.04664, 1.976659], [8.64434, 5.687841, 3.877863], [5.737937, 0.139104, 3.877863], [0.293453, 0.078549, 3.877863], [5.809416, 5.676916, 4.120707], [3.035048, 0.221508, 3.877863], [2.718001, -0.729634, 13.952845], [7.693198, 6.004888, 13.952845], [4.427694, 1.53175, 14.19569], [3.925635, 5.348945, 13.952845], [6.137388, 3.793135, 13.952845], [4.712225, -0.371748, 12.051642], [6.906608, -2.091639, 12.051642], [3.567749, 7.343169, 12.051642], [5.809416, 5.676916, 11.988931], [2.524196, 1.24722, 12.051642], [3.863973, 5.403131, 10.085548], [6.083201, 3.731473, 10.085548], [2.772187, -0.667972, 10.085548], [7.75486, 5.950701, 10.085548], [4.427694, 1.53175, 10.085548], [5.809416, 5.676916, 8.182165], [8.051084, 4.010664, 8.119454], [4.712225, -0.371748, 8.119454], [6.906608, -2.091639, 8.119454], [3.567749, 7.343169, 8.119454], [7.693198, 6.004888, 6.21825], [4.427694, 1.53175, 5.975406], [3.925635, 5.348945, 6.21825], [6.137388, 3.793135, 6.21825], [2.718001, -0.729634, 6.21825]]}}, {"cell": "Σ5(100) twist boundary with one Tl", "site": "in place of one Pd, 0.0 Å from site 2, 12 neighbours at 2.87–2.91 Å and the next at 3.85", "energy_from_the_grain_eV": -0.332, "k_mesh": [4, 4, 2], "energy_eV": -703040.0937056262, "stress_GPa": [[1.4922, 0.0, -0.0], [0.0, 1.4922, -0.0], [-0.0, -0.0, -0.9939]], "total_site_moment_bohr_magnetons": 0.0, "start_made_by": "relaxation in the learned potential PET-OMat", "start_angstrom": {"symbols": ["Pd", "Pd", "Pd", "Pd", "Pd", "Pd", "Pd", "Pd", "Pd", "Pd", "Pd", "Pd", "Pd", "Pd", "Pd", "Pd", "Pd", "Pd", "Pd", "Pd", "Pd", "Pd", "Pd", "Pd", "Pd", "Pd", "Pd", "Pd", "Pd", "Pd", "Pd", "Pd", "Pd", "Pd", "Pd", "Pd", "Pd", "Pd", "Pd", "Pd", "Pd", "Pd", "Pd", "Pd", "Pd", "Pd", "Pd", "Pd", "Pd", "Pd", "Pd", "Pd", "Pd", "Pd", "Pd", "Pd", "Pd", "Pd", "Pd", "Pd", "Pd", "Pd", "Pd", "Pd", "Pd", "Pd", "Pd", "Pd", "Pd", "Pd", "Pd", "Pd", "Pd", "Pd", "Pd", "Pd", "Pd", "Tl", "Pd", "Pd", "Pd", "Pd", "Pd", "Pd", "Pd", "Pd", "Pd", "Pd", "Pd", "Pd", "Pd", "Pd", "Pd", "Pd", "Pd", "Pd", "Pd", "Pd", "Pd", "Pd"], "cell": [[8.290332, -2.763444, 0.0], [2.763444, 8.290332, 0.0], [0.0, 0.0, 20.149965]], "positions": [[8.563647, 2.988213, 16.310104], [3.101294, 2.932056, 16.322], [2.975418, 5.670455, 16.310104], [0.293176, 0.082226, 16.310104], [8.573578, 0.153497, 16.06827], [9.9553, 4.298663, 18.27425], [4.437571, 4.329192, 18.217212], [7.222384, 1.52606, 18.217212], [1.634439, 1.544378, 18.217212], [1.646598, 4.273288, 18.217309], [0.28873, 0.160679, 0.029431], [8.573578, 0.153497, 0.028277], [8.568093, 2.90976, 0.029431], [3.034163, 2.922403, 0.028129], [3.05387, 5.6749, 0.029431], [1.635489, 1.54709, 1.988249], [1.651724, 4.268353, 1.988651], [9.9553, 4.298663, 1.927375], [4.440282, 4.328141, 1.988249], [7.221334, 1.523348, 1.988249], [3.119789, 2.927983, 3.882851], [2.973881, 5.668333, 3.882993], [5.821176, 2.843842, 3.882851], [8.573578, 0.153497, 4.12677], [8.561525, 2.989749, 3.882993], [8.227599, 2.064851, 13.95721], [2.116225, 3.269212, 13.957465], [9.9553, 4.298663, 14.201788], [6.740598, -0.198774, 13.957465], [0.629224, 1.005587, 13.95721], [1.934623, 5.162305, 12.039232], [4.132707, 3.456271, 12.03405], [6.349463, 1.830924, 12.03405], [8.573578, 0.153497, 11.977875], [8.055498, 4.029007, 12.039232], [6.632211, -0.12072, 10.072569], [0.553761, 0.96803, 10.069995], [8.303061, 2.102409, 10.069995], [2.224612, 3.191157, 10.072569], [9.9553, 4.298663, 10.069166], [8.573578, 0.153497, 8.174124], [2.525999, 1.250202, 8.115348], [1.950428, 5.159875, 8.108171], [4.143394, 3.437632, 8.115348], [6.330824, 1.820237, 8.115348], [2.167295, 3.244887, 6.217494], [9.9553, 4.298663, 5.970443], [6.689528, -0.174449, 6.217494], [0.613366, 1.035123, 6.216523], [8.243457, 2.035316, 6.216523], [3.031575, 0.208101, 16.322], [8.644849, 5.690316, 16.310104], [5.755529, 0.138383, 16.322], [5.825248, 2.862337, 16.322], [5.810134, 5.680385, 16.06827], [4.428412, 1.535219, 18.285036], [7.210225, -1.20285, 18.217309], [4.453786, 7.043738, 18.217309], [7.166481, 4.317032, 18.217309], [4.419252, -1.258753, 18.217212], [5.815596, 2.929469, 0.028129], [5.810134, 5.680385, 0.028277], [3.041227, 0.14097, 0.028129], [8.566396, 5.68587, 0.029431], [5.822659, 0.148035, 0.028129], [7.161546, 4.311907, 1.988651], [4.416541, -1.257703, 1.988249], [4.428412, 1.535219, 1.923973], [7.205099, -1.197915, 1.988651], [4.458721, 7.048863, 1.988651], [8.646386, 5.692438, 3.882993], [5.737034, 0.142455, 3.882851], [0.295298, 0.080689, 3.882993], [5.810134, 5.680385, 4.12677], [3.035647, 0.226597, 3.882851], [2.694418, -0.776968, 13.957465], [7.721487, 6.026364, 13.95721], [4.428412, 1.535219, 14.199789], [3.89878, 5.334407, 13.95721], [6.162405, 3.847406, 13.957465], [4.724116, -0.385832, 12.03405], [6.9222, -2.091867, 12.039232], [3.564769, 7.331763, 12.039232], [5.810134, 5.680385, 11.977875], [2.50736, 1.239515, 12.03405], [3.861222, 5.409869, 10.069995], [6.08435, 3.739018, 10.072569], [2.772472, -0.66858, 10.072569], [7.759045, 5.950901, 10.069995], [4.428412, 1.535219, 10.080654], [5.810134, 5.680385, 8.174124], [8.053068, 4.013203, 8.108171], [4.713429, -0.367193, 8.115348], [6.906395, -2.089437, 8.108171], [3.567199, 7.347568, 8.108171], [7.691952, 6.010506, 6.216523], [4.428412, 1.535219, 5.976142], [3.928315, 5.350265, 6.216523], [6.13808, 3.796336, 6.217494], [2.718743, -0.725898, 6.217494]]}, "relaxed_by_dft_angstrom": {"symbols": ["Pd", "Pd", "Pd", "Pd", "Pd", "Pd", "Pd", "Pd", "Pd", "Pd", "Pd", "Pd", "Pd", "Pd", "Pd", "Pd", "Pd", "Pd", "Pd", "Pd", "Pd", "Pd", "Pd", "Pd", "Pd", "Pd", "Pd", "Pd", "Pd", "Pd", "Pd", "Pd", "Pd", "Pd", "Pd", "Pd", "Pd", "Pd", "Pd", "Pd", "Pd", "Pd", "Pd", "Pd", "Pd", "Pd", "Pd", "Pd", "Pd", "Pd", "Pd", "Pd", "Pd", "Pd", "Pd", "Pd", "Pd", "Pd", "Pd", "Pd", "Pd", "Pd", "Pd", "Pd", "Pd", "Pd", "Pd", "Pd", "Pd", "Pd", "Pd", "Pd", "Pd", "Pd", "Pd", "Pd", "Pd", "Tl", "Pd", "Pd", "Pd", "Pd", "Pd", "Pd", "Pd", "Pd", "Pd", "Pd", "Pd", "Pd", "Pd", "Pd", "Pd", "Pd", "Pd", "Pd", "Pd", "Pd", "Pd", "Pd"], "cell": [[8.290332, -2.763444, 0.0], [2.763444, 8.290332, 0.0], [0.0, 0.0, 20.149965]], "positions": [[8.57054, 2.980633, 16.312328], [3.098687, 2.935022, 16.319618], [2.982997, 5.677348, 16.312328], [0.286283, 0.089805, 16.312328], [8.573578, 0.153497, 16.066971], [9.9553, 4.298663, 18.27629], [4.440498, 4.328656, 18.214677], [7.221848, 1.523132, 18.214677], [1.634975, 1.547306, 18.214677], [1.647911, 4.27507, 18.21931], [0.290098, 0.160503, 0.030287], [8.573578, 0.153497, 0.028033], [8.566725, 2.909936, 0.030287], [3.036009, 2.922066, 0.026073], [3.053695, 5.673533, 0.030287], [1.636335, 1.546442, 1.987644], [1.650415, 4.267476, 1.988451], [9.9553, 4.298663, 1.927749], [4.439634, 4.327295, 1.987644], [7.220488, 1.523997, 1.987644], [3.118241, 2.92645, 3.883193], [2.973398, 5.667688, 3.88285], [5.819642, 2.845389, 3.883193], [8.573578, 0.153497, 4.125883], [8.56088, 2.990233, 3.88285], [8.233501, 2.06397, 13.957702], [2.126342, 3.266037, 13.95327], [9.9553, 4.298663, 14.203667], [6.730481, -0.195599, 13.95327], [0.623322, 1.006468, 13.957702], [1.935823, 5.162865, 12.039092], [4.137493, 3.456958, 12.035427], [6.350151, 1.826138, 12.035427], [8.573578, 0.153497, 11.980785], [8.056058, 4.027808, 12.039092], [6.632014, -0.122254, 10.074827], [0.554756, 0.968709, 10.070979], [8.302067, 2.101729, 10.070979], [2.224809, 3.192692, 10.074827], [9.9553, 4.298663, 10.067302], [8.573578, 0.153497, 8.174755], [2.52638, 1.251493, 8.116368], [1.950922, 5.159206, 8.108033], [4.144686, 3.437251, 8.116368], [6.330443, 1.818945, 8.116368], [2.168529, 3.244762, 6.218881], [9.9553, 4.298663, 5.971375], [6.688294, -0.174324, 6.218881], [0.612122, 1.036301, 6.216303], [8.244701, 2.034137, 6.216303], [3.028608, 0.205495, 16.319618], [8.63727, 5.683423, 16.312328], [5.758136, 0.135416, 16.319618], [5.828215, 2.864944, 16.319618], [5.810134, 5.680385, 16.066971], [4.428412, 1.535219, 18.278027], [7.208912, -1.204631, 18.21931], [4.452005, 7.045051, 18.21931], [7.168262, 4.315719, 18.21931], [4.416325, -1.258217, 18.214677], [5.815258, 2.927622, 0.026073], [5.810134, 5.680385, 0.028033], [3.041565, 0.142817, 0.026073], [8.566572, 5.687238, 0.030287], [5.820814, 0.148372, 0.026073], [7.160669, 4.313216, 1.988451], [4.417189, -1.256857, 1.987644], [4.428412, 1.535219, 1.924007], [7.206408, -1.197038, 1.988451], [4.459598, 7.047554, 1.988451], [8.646869, 5.693082, 3.88285], [5.738582, 0.143988, 3.883193], [0.295943, 0.080205, 3.88285], [5.810134, 5.680385, 4.125883], [3.037181, 0.225049, 3.883193], [2.697594, -0.76685, 13.95327], [7.720607, 6.020462, 13.957702], [4.428412, 1.535219, 14.196048], [3.89966, 5.340309, 13.957702], [6.159229, 3.837288, 13.95327], [4.71933, -0.38652, 12.035427], [6.921, -2.092427, 12.039092], [3.564209, 7.332962, 12.039092], [5.810134, 5.680385, 11.980785], [2.506673, 1.2443, 12.035427], [3.861901, 5.408875, 10.070979], [6.085884, 3.738822, 10.074827], [2.770939, -0.668384, 10.074827], [7.758366, 5.951896, 10.070979], [4.428412, 1.535219, 10.084851], [5.810134, 5.680385, 8.174755], [8.052399, 4.012708, 8.108033], [4.712137, -0.366812, 8.116368], [6.905901, -2.088768, 8.108033], [3.567868, 7.348062, 8.108033], [7.690774, 6.009262, 6.216303], [4.428412, 1.535219, 5.975766], [3.929493, 5.351509, 6.216303], [6.137955, 3.795101, 6.218881], [2.718868, -0.724663, 6.218881]]}}, {"cell": "Σ5(100) twist boundary with one Tl", "site": "in place of one Pd, 0.1 Å from site 1, with like sites only 2.55 Å apart, 10 neighbours at 2.60–2.92 Å and the next at 3.40", "energy_from_the_grain_eV": -0.266, "k_mesh": [4, 4, 2], "energy_eV": -703040.026048157, "stress_GPa": [[1.4707, 0.0247, -0.1816], [0.0247, 1.4345, 0.0384], [-0.1816, 0.0384, -1.0532]], "total_site_moment_bohr_magnetons": 0.0, "start_made_by": "relaxation in the learned potential PET-OMat", "start_angstrom": {"symbols": ["Pd", "Pd", "Pd", "Pd", "Pd", "Pd", "Pd", "Pd", "Pd", "Pd", "Pd", "Pd", "Pd", "Pd", "Pd", "Pd", "Pd", "Pd", "Pd", "Pd", "Pd", "Pd", "Pd", "Pd", "Pd", "Pd", "Pd", "Pd", "Pd", "Pd", "Pd", "Pd", "Pd", "Pd", "Pd", "Pd", "Pd", "Pd", "Pd", "Pd", "Pd", "Pd", "Pd", "Pd", "Pd", "Pd", "Pd", "Pd", "Pd", "Pd", "Pd", "Tl", "Pd", "Pd", "Pd", "Pd", "Pd", "Pd", "Pd", "Pd", "Pd", "Pd", "Pd", "Pd", "Pd", "Pd", "Pd", "Pd", "Pd", "Pd", "Pd", "Pd", "Pd", "Pd", "Pd", "Pd", "Pd", "Pd", "Pd", "Pd", "Pd", "Pd", "Pd", "Pd", "Pd", "Pd", "Pd", "Pd", "Pd", "Pd", "Pd", "Pd", "Pd", "Pd", "Pd", "Pd", "Pd", "Pd", "Pd", "Pd"], "cell": [[8.290332, -2.763444, 0.0], [2.763444, 8.290332, 0.0], [0.0, 0.0, 20.149965]], "positions": [[8.604443, 2.921445, 16.313779], [3.156109, 2.929673, 16.294173], [2.996553, 5.646435, 16.30773], [0.437999, 0.029849, 16.274168], [8.6061, 0.109561, 16.054786], [10.013003, 4.286259, 18.278951], [4.478418, 4.334831, 18.222032], [7.265953, 1.543156, 18.236337], [1.693254, 1.538345, 18.206876], [1.697605, 4.253069, 18.2229], [0.333832, 0.165666, 0.030945], [8.622676, 0.155913, 0.038887], [8.614303, 2.914009, 0.034199], [3.076489, 2.924601, 0.040598], [3.105066, 5.672807, 0.040396], [1.670921, 1.553692, 2.003666], [1.692043, 4.2724, 1.999565], [9.99286, 4.305832, 1.931323], [4.482186, 4.330763, 2.001365], [7.260926, 1.529263, 1.991125], [3.152021, 2.937695, 3.902262], [3.006143, 5.678192, 3.881726], [5.861098, 2.844654, 3.89232], [8.588558, 0.154668, 4.132762], [8.599954, 2.992558, 3.888125], [8.194354, 2.018664, 13.957311], [2.136929, 3.234919, 13.959973], [9.936965, 4.253934, 14.158997], [6.627609, -0.183527, 13.941527], [0.537962, 1.04277, 13.930169], [1.907379, 5.141379, 12.043825], [4.096932, 3.429007, 12.038517], [6.289615, 1.80907, 12.036326], [8.529723, 0.152054, 11.981605], [8.005559, 3.991973, 12.033431], [6.582548, -0.124085, 10.076895], [0.513699, 0.969702, 10.079666], [8.259286, 2.089501, 10.075974], [2.184824, 3.183165, 10.077576], [9.911194, 4.290876, 10.080112], [8.536026, 0.151008, 8.179911], [2.486291, 1.246241, 8.113851], [1.906732, 5.154607, 8.113562], [4.102339, 3.432389, 8.118309], [6.293716, 1.814251, 8.119059], [2.13359, 3.240458, 6.218923], [9.935132, 4.295692, 5.982768], [6.656177, -0.18171, 6.229104], [0.568984, 1.034954, 6.230552], [8.202082, 2.036087, 6.213781], [3.137897, 0.229451, 16.304149], [8.710667, 5.732307, 16.216721], [5.812776, 0.258698, 16.328111], [5.862601, 2.911853, 16.307016], [5.784225, 5.704817, 16.039841], [4.472484, 1.560315, 18.287532], [7.276388, -1.192741, 18.21063], [4.512084, 7.047812, 18.222378], [7.20455, 4.326018, 18.216352], [4.466929, -1.233032, 18.220102], [5.853483, 2.935506, 0.044295], [5.85808, 5.687284, 0.035808], [3.082651, 0.154554, 0.038623], [8.611514, 5.691833, 0.029369], [5.865912, 0.156545, 0.033065], [7.203614, 4.319176, 1.998283], [4.457076, -1.254161, 1.992523], [4.461889, 1.541096, 1.936689], [7.243491, -1.196711, 1.993867], [4.49809, 7.055528, 1.992573], [8.678757, 5.703382, 3.900566], [5.770919, 0.151168, 3.879995], [0.332129, 0.079328, 3.893011], [5.828281, 5.682503, 4.132575], [3.074159, 0.226195, 3.888488], [2.646172, -0.705667, 13.966692], [7.610264, 5.99649, 13.866562], [4.40728, 1.536651, 14.188803], [3.891649, 5.341031, 13.94347], [6.085935, 3.778846, 13.929061], [4.649138, -0.358136, 12.032749], [6.857144, -2.091088, 12.029266], [3.522827, 7.342738, 12.039936], [5.739459, 5.67688, 11.961284], [2.474842, 1.250886, 12.048889], [3.813629, 5.399438, 10.070632], [6.039818, 3.727381, 10.075852], [2.724214, -0.663929, 10.075018], [7.707542, 5.949477, 10.082646], [4.381532, 1.532507, 10.075264], [5.772338, 5.67928, 8.182819], [8.014146, 4.009411, 8.118531], [4.669728, -0.372444, 8.116413], [6.864278, -2.093008, 8.123983], [3.527963, 7.34374, 8.119231], [7.661445, 6.003116, 6.221118], [4.409711, 1.531622, 5.981138], [3.894859, 5.346136, 6.228861], [6.098608, 3.798545, 6.231326], [2.675145, -0.727677, 6.214365]]}, "relaxed_by_dft_angstrom": {"symbols": ["Pd", "Pd", "Pd", "Pd", "Pd", "Pd", "Pd", "Pd", "Pd", "Pd", "Pd", "Pd", "Pd", "Pd", "Pd", "Pd", "Pd", "Pd", "Pd", "Pd", "Pd", "Pd", "Pd", "Pd", "Pd", "Pd", "Pd", "Pd", "Pd", "Pd", "Pd", "Pd", "Pd", "Pd", "Pd", "Pd", "Pd", "Pd", "Pd", "Pd", "Pd", "Pd", "Pd", "Pd", "Pd", "Pd", "Pd", "Pd", "Pd", "Pd", "Pd", "Tl", "Pd", "Pd", "Pd", "Pd", "Pd", "Pd", "Pd", "Pd", "Pd", "Pd", "Pd", "Pd", "Pd", "Pd", "Pd", "Pd", "Pd", "Pd", "Pd", "Pd", "Pd", "Pd", "Pd", "Pd", "Pd", "Pd", "Pd", "Pd", "Pd", "Pd", "Pd", "Pd", "Pd", "Pd", "Pd", "Pd", "Pd", "Pd", "Pd", "Pd", "Pd", "Pd", "Pd", "Pd", "Pd", "Pd", "Pd", "Pd"], "cell": [[8.290332, -2.763444, 0.0], [2.763444, 8.290332, 0.0], [0.0, 0.0, 20.149965]], "positions": [[8.604603, 2.918658, 16.316459], [3.15024, 2.925724, 16.294204], [2.99951, 5.638944, 16.310496], [0.421573, 0.028657, 16.273899], [8.599544, 0.110548, 16.051904], [10.013332, 4.281019, 18.28061], [4.478082, 4.331377, 18.221899], [7.262485, 1.53705, 18.233444], [1.690831, 1.537152, 18.204642], [1.694617, 4.251078, 18.222847], [0.334636, 0.164051, 0.03111], [8.621843, 0.154309, 0.037483], [8.613252, 2.911517, 0.032794], [3.07657, 2.92154, 0.041427], [3.106156, 5.667985, 0.04141], [1.669165, 1.554522, 2.005834], [1.693892, 4.271664, 1.999629], [9.992938, 4.305801, 1.926879], [4.486215, 4.328818, 2.003828], [7.260341, 1.527941, 1.989174], [3.153081, 2.937233, 3.903395], [3.009397, 5.681419, 3.881136], [5.865927, 2.841478, 3.893179], [8.586088, 0.154537, 4.131299], [8.605553, 2.988466, 3.88506], [8.191734, 2.032482, 13.957432], [2.134245, 3.242661, 13.962897], [9.939291, 4.265326, 14.162575], [6.633494, -0.169466, 13.930757], [0.542712, 1.04224, 13.931195], [1.903766, 5.147228, 12.044742], [4.094339, 3.433702, 12.040202], [6.288956, 1.815253, 12.03426], [8.535088, 0.158608, 11.982348], [8.00605, 3.998861, 12.035051], [6.583774, -0.12366, 10.080223], [0.517341, 0.97202, 10.079584], [8.258863, 2.092572, 10.075257], [2.185024, 3.185846, 10.076523], [9.91289, 4.293386, 10.080893], [8.536271, 0.151466, 8.179544], [2.4876, 1.245055, 8.112829], [1.9052, 5.155924, 8.112642], [4.102448, 3.432176, 8.118639], [6.294553, 1.814335, 8.120385], [2.133819, 3.237838, 6.219392], [9.939502, 4.296697, 5.982677], [6.657731, -0.183671, 6.228976], [0.568804, 1.032295, 6.231274], [8.201514, 2.036953, 6.21291], [3.128554, 0.22618, 16.303349], [8.692029, 5.717841, 16.233867], [5.813103, 0.246402, 16.323108], [5.860551, 2.907959, 16.3065], [5.780147, 5.703912, 16.03996], [4.471344, 1.558095, 18.282481], [7.274569, -1.197824, 18.205586], [4.506188, 7.047314, 18.221732], [7.202301, 4.323138, 18.217348], [4.460219, -1.232862, 18.216459], [5.853037, 2.933138, 0.043714], [5.85719, 5.687369, 0.035126], [3.080632, 0.154116, 0.038406], [8.610537, 5.691967, 0.020852], [5.862358, 0.154873, 0.028536], [7.206045, 4.318932, 1.995915], [4.456641, -1.255498, 1.991962], [4.460291, 1.538783, 1.938353], [7.240824, -1.19766, 1.989385], [4.498412, 7.054856, 1.993112], [8.678251, 5.700106, 3.898659], [5.770555, 0.149713, 3.879387], [0.33019, 0.081712, 3.89058], [5.828714, 5.680633, 4.131615], [3.073349, 0.224077, 3.890078], [2.658487, -0.705602, 13.962296], [7.632303, 5.995846, 13.874015], [4.411389, 1.540555, 14.189485], [3.887216, 5.351971, 13.942504], [6.079533, 3.785332, 13.931875], [4.651494, -0.356251, 12.034973], [6.865638, -2.087308, 12.029907], [3.528179, 7.344825, 12.041256], [5.743091, 5.677862, 11.967744], [2.476913, 1.254981, 12.050142], [3.814433, 5.399934, 10.071985], [6.040265, 3.73176, 10.077147], [2.725137, -0.664072, 10.076796], [7.709105, 5.95249, 10.0856], [4.381793, 1.534319, 10.075282], [5.772691, 5.680189, 8.183246], [8.013547, 4.011018, 8.118756], [4.671289, -0.373356, 8.116953], [6.865926, -2.092965, 8.12521], [3.529433, 7.342727, 8.120481], [7.664252, 5.999598, 6.221042], [4.414339, 1.52959, 5.981861], [3.894245, 5.344666, 6.229465], [6.095449, 3.797516, 6.232657], [2.677414, -0.730846, 6.215194]]}}, {"cell": "Σ5(100) twist boundary with one Tl", "site": "in place of one Pd, 0.1 Å from site 3, with like sites only 2.72 Å apart, 12 neighbours at 2.74–2.89 Å and the next at 3.83", "energy_from_the_grain_eV": -0.099, "k_mesh": [4, 4, 2], "energy_eV": -703039.8587831699, "stress_GPa": [[1.4229, -0.0133, -0.0734], [-0.0133, 1.4759, -0.0676], [-0.0734, -0.0676, -1.0547]], "total_site_moment_bohr_magnetons": 0.0, "start_made_by": "relaxation in the learned potential PET-OMat", "start_angstrom": {"symbols": ["Pd", "Pd", "Pd", "Pd", "Pd", "Pd", "Pd", "Pd", "Pd", "Pd", "Pd", "Pd", "Pd", "Pd", "Pd", "Pd", "Pd", "Pd", "Pd", "Pd", "Pd", "Pd", "Pd", "Pd", "Pd", "Pd", "Pd", "Pd", "Pd", "Pd", "Pd", "Pd", "Pd", "Pd", "Pd", "Pd", "Pd", "Pd", "Pd", "Pd", "Pd", "Pd", "Pd", "Pd", "Pd", "Pd", "Pd", "Pd", "Pd", "Pd", "Pd", "Pd", "Pd", "Pd", "Pd", "Pd", "Pd", "Pd", "Pd", "Pd", "Pd", "Pd", "Pd", "Pd", "Pd", "Pd", "Pd", "Pd", "Pd", "Pd", "Pd", "Pd", "Pd", "Pd", "Pd", "Pd", "Pd", "Pd", "Pd", "Pd", "Tl", "Pd", "Pd", "Pd", "Pd", "Pd", "Pd", "Pd", "Pd", "Pd", "Pd", "Pd", "Pd", "Pd", "Pd", "Pd", "Pd", "Pd", "Pd", "Pd"], "cell": [[8.290332, -2.763444, 0.0], [2.763444, 8.290332, 0.0], [0.0, 0.0, 20.149965]], "positions": [[8.577303, 3.000493, 16.308251], [3.125274, 2.953699, 16.308332], [2.992762, 5.691057, 16.316789], [0.318319, 0.095437, 16.313405], [8.589984, 0.166525, 16.084406], [9.971878, 4.310208, 18.275326], [4.453489, 4.340937, 18.213211], [7.236771, 1.538898, 18.212909], [1.652989, 1.563741, 18.212056], [1.667072, 4.285401, 18.213297], [0.303597, 0.176211, 0.022677], [8.587859, 0.166141, 0.022801], [8.581632, 2.91958, 0.022603], [3.049504, 2.934783, 0.023257], [3.070862, 5.688318, 0.022466], [1.647738, 1.558977, 1.983378], [1.663694, 4.279163, 1.981666], [9.96554, 4.310719, 1.917975], [4.453269, 4.339053, 1.980123], [7.23342, 1.534119, 1.980204], [3.131721, 2.940823, 3.877717], [2.984489, 5.680927, 3.869032], [5.832264, 2.852606, 3.873821], [8.577016, 0.158518, 4.117867], [8.572098, 2.999926, 3.875055], [8.246734, 2.044085, 13.969259], [2.136911, 3.227343, 13.96774], [9.966287, 4.287998, 14.212417], [6.725674, -0.17798, 13.999484], [0.596275, 1.019406, 13.964745], [1.935306, 5.140785, 12.051401], [4.117197, 3.414197, 12.051658], [6.34367, 1.836563, 12.050398], [8.552188, 0.154258, 11.98905], [8.053518, 4.008462, 12.053598], [6.631001, -0.124968, 10.056745], [0.539413, 0.960368, 10.07276], [8.292902, 2.09466, 10.07148], [2.207326, 3.18156, 10.073321], [9.950101, 4.283326, 10.076336], [8.571328, 0.148247, 8.162425], [2.511188, 1.241231, 8.105237], [1.938064, 5.149507, 8.101556], [4.128082, 3.435354, 8.100903], [6.32082, 1.812801, 8.104469], [2.156064, 3.236785, 6.204404], [9.94813, 4.293692, 5.962118], [6.679744, -0.18542, 6.211694], [0.599614, 1.028745, 6.211541], [8.231396, 2.028486, 6.201111], [3.057917, 0.238741, 16.319821], [8.67491, 5.709014, 16.323157], [5.752925, 0.159638, 16.324212], [5.833751, 2.858557, 16.316223], [5.822142, 5.676666, 16.078833], [4.440676, 1.551756, 18.274567], [7.223908, -1.184494, 18.216062], [4.474796, 7.063876, 18.213344], [7.17905, 4.322438, 18.2103], [4.432053, -1.24786, 18.211422], [5.828283, 2.939936, 0.021979], [5.825248, 5.69216, 0.021335], [3.056507, 0.155858, 0.02116], [8.578065, 5.697599, 0.020853], [5.833417, 0.161688, 0.020801], [7.174697, 4.324001, 1.982297], [4.428381, -1.246922, 1.981438], [4.438945, 1.54607, 1.918465], [7.215719, -1.188014, 1.98052], [4.47177, 7.061328, 1.979731], [8.656376, 5.706608, 3.88024], [5.748288, 0.15504, 3.873115], [0.30476, 0.087939, 3.873661], [5.815738, 5.68754, 4.118646], [3.045715, 0.234548, 3.87837], [2.637386, -0.76933, 14.015875], [7.68297, 5.94263, 13.993253], [4.407133, 1.559764, 14.244059], [3.898693, 5.296682, 13.972007], [6.12167, 3.772476, 13.96137], [4.682255, -0.369219, 12.102016], [6.92024, -2.110186, 12.057871], [3.560587, 7.312462, 12.054787], [5.781315, 5.634248, 11.993242], [2.467086, 1.247279, 12.054047], [3.847635, 5.384344, 10.074423], [6.074182, 3.723786, 10.070838], [2.736122, -0.686503, 10.059353], [7.749158, 5.928185, 10.065101], [4.406422, 1.542889, 10.05965], [5.796927, 5.668489, 8.168024], [8.045639, 3.998298, 8.101028], [4.69876, -0.376402, 8.105739], [6.895263, -2.098746, 8.107112], [3.547968, 7.333701, 8.100597], [7.682704, 5.999279, 6.212105], [4.422356, 1.531955, 5.967166], [3.916588, 5.343943, 6.204447], [6.127286, 3.792748, 6.21189], [2.704604, -0.732564, 6.20817]]}, "relaxed_by_dft_angstrom": {"symbols": ["Pd", "Pd", "Pd", "Pd", "Pd", "Pd", "Pd", "Pd", "Pd", "Pd", "Pd", "Pd", "Pd", "Pd", "Pd", "Pd", "Pd", "Pd", "Pd", "Pd", "Pd", "Pd", "Pd", "Pd", "Pd", "Pd", "Pd", "Pd", "Pd", "Pd", "Pd", "Pd", "Pd", "Pd", "Pd", "Pd", "Pd", "Pd", "Pd", "Pd", "Pd", "Pd", "Pd", "Pd", "Pd", "Pd", "Pd", "Pd", "Pd", "Pd", "Pd", "Pd", "Pd", "Pd", "Pd", "Pd", "Pd", "Pd", "Pd", "Pd", "Pd", "Pd", "Pd", "Pd", "Pd", "Pd", "Pd", "Pd", "Pd", "Pd", "Pd", "Pd", "Pd", "Pd", "Pd", "Pd", "Pd", "Pd", "Pd", "Pd", "Tl", "Pd", "Pd", "Pd", "Pd", "Pd", "Pd", "Pd", "Pd", "Pd", "Pd", "Pd", "Pd", "Pd", "Pd", "Pd", "Pd", "Pd", "Pd", "Pd"], "cell": [[8.290332, -2.763444, 0.0], [2.763444, 8.290332, 0.0], [0.0, 0.0, 20.149965]], "positions": [[8.577995, 3.004586, 16.306389], [3.121127, 2.946948, 16.309072], [2.993459, 5.687987, 16.315959], [0.319094, 0.09722, 16.313444], [8.590047, 0.168791, 16.083394], [9.9706, 4.311442, 18.271587], [4.45319, 4.339193, 18.211532], [7.237503, 1.541513, 18.212317], [1.653382, 1.563153, 18.211995], [1.666761, 4.285694, 18.211123], [0.302964, 0.176033, 0.021817], [8.587819, 0.167783, 0.022193], [8.581335, 2.921758, 0.021733], [3.050002, 2.934552, 0.023154], [3.06946, 5.687827, 0.022122], [1.647656, 1.558484, 1.983027], [1.663462, 4.278764, 1.981136], [9.965234, 4.310801, 1.917713], [4.453724, 4.338764, 1.980258], [7.233608, 1.535069, 1.980257], [3.131309, 2.938627, 3.87607], [2.985815, 5.681589, 3.868311], [5.832083, 2.852478, 3.875074], [8.577483, 0.156138, 4.11512], [8.573425, 2.998057, 3.874883], [8.248677, 2.047135, 13.96918], [2.141192, 3.226531, 13.965929], [9.968346, 4.293516, 14.209252], [6.713624, -0.174486, 13.996657], [0.587351, 1.021517, 13.962412], [1.9352, 5.142623, 12.052556], [4.117384, 3.415273, 12.05068], [6.338475, 1.830002, 12.049849], [8.550332, 0.156047, 11.993427], [8.051879, 4.007954, 12.050686], [6.629341, -0.127468, 10.059026], [0.543568, 0.961839, 10.074685], [8.2907, 2.093124, 10.073169], [2.206828, 3.180816, 10.07551], [9.949662, 4.285476, 10.077561], [8.574365, 0.148228, 8.162129], [2.512019, 1.241893, 8.104122], [1.937619, 5.148695, 8.100858], [4.129766, 3.435816, 8.102663], [6.321964, 1.809996, 8.107], [2.159032, 3.235754, 6.203398], [9.949565, 4.293562, 5.963171], [6.680926, -0.186999, 6.214041], [0.601788, 1.028058, 6.210549], [8.232455, 2.027135, 6.200743], [3.059308, 0.228928, 16.325329], [8.674404, 5.715145, 16.319434], [5.758527, 0.16261, 16.328763], [5.835369, 2.861993, 16.314498], [5.82006, 5.675813, 16.077017], [4.44155, 1.553283, 18.273455], [7.225322, -1.183535, 18.216306], [4.471364, 7.061544, 18.212884], [7.179112, 4.325604, 18.207799], [4.431392, -1.246855, 18.211048], [5.828814, 2.940104, 0.021597], [5.824929, 5.691372, 0.02009], [3.055384, 0.155208, 0.020013], [8.577466, 5.699126, 0.019998], [5.832637, 0.162128, 0.020557], [7.174373, 4.324453, 1.982691], [4.427659, -1.247045, 1.982341], [4.438952, 1.544745, 1.918778], [7.214748, -1.187487, 1.979541], [4.471916, 7.061169, 1.979353], [8.65579, 5.705787, 3.881025], [5.749809, 0.155081, 3.874971], [0.303621, 0.088527, 3.872859], [5.816879, 5.685526, 4.120066], [3.046057, 0.232222, 3.879789], [2.645021, -0.760737, 14.012032], [7.681313, 5.936214, 13.988018], [4.408334, 1.556649, 14.243597], [3.898463, 5.304946, 13.970816], [6.115653, 3.767738, 13.954834], [4.678132, -0.370109, 12.101189], [6.918473, -2.106563, 12.057153], [3.56285, 7.315191, 12.053092], [5.780125, 5.634713, 11.994861], [2.469842, 1.249437, 12.056745], [3.846889, 5.385013, 10.075021], [6.072274, 3.723027, 10.072631], [2.737725, -0.685533, 10.061249], [7.747667, 5.933153, 10.070328], [4.405209, 1.538454, 10.061749], [5.797337, 5.667718, 8.169524], [8.044884, 3.997391, 8.104415], [4.698405, -0.378514, 8.108377], [6.897529, -2.098292, 8.109521], [3.547591, 7.33343, 8.100549], [7.685934, 5.994349, 6.215396], [4.42457, 1.531916, 5.969743], [3.9175, 5.344196, 6.204139], [6.126702, 3.790121, 6.214555], [2.710003, -0.734974, 6.210524]]}}], "run_times": ["r²SCAN equation of state in the DFT code (1 atoms): 6 s on 16 vCPUs (AMD EPYC).", "vibrations with the learned potential PET-OMat (108 atoms): 68 s on 16 vCPUs (Intel Xeon).", "search for sites, and vibrations, with the learned potential PET-OMat, 4 runs (88 to 108 atoms): 111 to 204 s each on 16 vCPUs (AMD EPYC, Intel Xeon).", "r²SCAN relaxation, 14 runs (88 to 108 atoms): 31 to 1,571 s each on 16 vCPUs (AMD EPYC, Intel Xeon).", "search for the boundary's structure with the learned potential PET-OMat, 3 runs (88 to 100 atoms): 54 to 67 s each on 16 vCPUs (AMD EPYC, Intel Xeon)."]}